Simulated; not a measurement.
{"material": "Sn in Co at 400 K", "family": "solutes at the grain boundaries of liners, plugs and other chip metals", "design": {"metal": "Co", "solute": "Sn", "kelvin": 400}, "subject": "A solute's segregation to high-angle grain boundaries of a metal", "method": "The DFT code: r²SCAN with PAW at 420 eV and Gaussian smearing of 0.2 eV, extrapolated to none, with spin where the host is Co, and a starting spin on solutes that may keep one. One solute lies in a crystal of 96 to 128 atoms, or at one of three high-angle boundaries in a periodic bicrystal of 80 to 112. The learned potential PET-OMat (or PET-MAD, for Ti, and for O and F in Co, Mo and W) picks up to four sites at each, and DFT relaxes them. The boundaries' widths, the harmonic vibrations and the thermal expansion come from such a potential. White and Coghlan's isotherm combines the sites. Each energy is corrected, from DFT's stress, for the strain that the cell would release if the grain could swell or the boundary widen. The boundary's stiffness is the potential's.", "check_against_measurements": {"summary": "No usable free energy of one solute was found measured in any of these metals, so the checks are on others. On fourteen pairs in Cu, Ni, Al, Pt and Nb, the change between two solutes was 0.28 eV off, against 0.46 for predicting no change, and on ten in Fe it was 0.55 against 0.35, mostly since P and S were 1.1 and 0.7 eV too strong, with nearly every large change in the right direction. The measured values were about 0.6 of ours, so the error grows with the strength. Four pairs in hcp metals were checked, which is too few for a verdict. Ca and Y in Mg (−0.37 and −0.25 eV) were near the −0.32 and −0.27 that we derived from single boundaries' profiles (Mouhib 2024, whose own value from the peak is about −0.16, and Robson 2016). Co and Cr in Zr were too strong by 1.2 and 0.5 eV, against tracer diffusion's −0.07 and 0 (Corvalán Moya 2007), and the cause is unchecked. In an as-grown Ru film, which needn't be at equilibrium, one impurity that segregates in our calculation wasn't enriched at the boundaries (Wang and co-workers). Nothing checks the deepest site or the added volume, and the clean boundaries' energies, which the reports print, failed a check against hot metals, by threefold in W and Mo.", "properties": {"free energy of segregation to the boundaries": {"bar": "unchecked", "least_change_taken_as_resolved": "0.7 eV"}}, "failed": {"a clean boundary's energy": "an error in a change of 0.60 in the logarithm, against a bar of 0.30 and 0.50 for predicting no change"}}, "limits": "Three ordered boundaries stand for a polycrystal's. The sites fill independently, so solutes neither attract nor repel one another, beyond their own images 5 to 10 Å away. Whether the solute would dissolve or precipitate isn't tested. A site is set aside if the boundary rebuilds around it and stays so without the solute. In the small cell one grain can slide about 1 Å towards a solute. Such sites are kept, and their number is rough. A solute with no preference comes out near −0.05 eV, since the sites that are counted can make several monolayers. The boundaries in Ti, hcp Co and Au include twins or other boundaries of low energy, since some that are more general rebuild in the potential. r²SCAN in the DFT code gives hcp Co a fault of −75 mJ/m², against a measured 27 (Korner 1983), and magnetises Pd, which is held nonmagnetic here. The causes are unchecked. A solute with spin starts from one state in each cell, and no lower one is sought. In test cells of non-magnetic metals, of which only Cu's had a grain boundary, other starts lowered none by more than 0.13 eV, except Co in Au (0.7 eV). At the twist boundaries of Ti and hcp Co, the k-mesh lacks some of the cell's symmetry along its long axis, which the DFT code may warn of. The effect wasn't measured.", "values": [{"property": "volume that one dissolved atom adds", "value": 8.879, "unit": "Å³"}, {"property": "free energy of segregation to the boundaries", "value": -0.785, "unit": "eV"}, {"property": "segregation energy at the deepest site that was calculated", "value": -1.086, "unit": "eV"}], "free_energy_of_segregation_eV_by_kelvin": {"400": -0.785, "500": -0.79, "600": -0.79, "700": -0.787, "800": -0.78, "900": -0.772}, "report": "Co is fcc here, with a = 3.514 Å and a bulk modulus of 210 GPa, and is ferromagnetic, with 1.95 µB an atom.\nIn the grain, Sn (in place of one Co, 12 neighbours at 2.59 Å and the next at 3.51) changes the volume by +8.88 Å³, or +82% of one Co atom's. The learned potential PET-OMat relaxed that cell, and r²SCAN relaxed it further.\nThe energy to move one Sn from the grain to each site, without vibrations, so that a negative one attracts it. The learned potential PET-OMat picked and first relaxed these sites, and r²SCAN in the DFT code relaxed them further wherever its forces asked for that. A site's number names a place in that clean boundary, and is the same for every solute in this metal. Its count can take in other sites that are nearly alike.\n  Σ5(210) tilt, clean 1.48 J/m² at 0 K:\n    -1.09 eV, counted as 7.2 sites/nm² (in place of one Co, 0.0 Å from site 3, 12 neighbours at 2.66–2.68 Å and the next at 3.49)\n    -0.70 eV, counted as 14.5 sites/nm² (in place of one Co, 0.3 Å from site 2, 12 neighbours at 2.53–3.05 Å and the next at 3.25)\n  Σ5(310) tilt, clean 1.42 J/m² at 0 K:\n    -1.06 eV, counted as 5.1 sites/nm² (in place of one Co, 0.1 Å from site 2, 14 neighbours at 2.64–2.84 Å and the next at 3.53)\n  Σ5(100) twist, clean 1.22 J/m² at 0 K:\n    -0.80 eV, counted as 6.5 sites/nm² (in place of one Co, with the grains slid, 12 neighbours at 2.63–2.68 Å and the next at 3.41)\n    +0.09 eV, counted as 0.8 sites/nm² (interstitial, with the grains slid, 12 neighbours at 2.53–2.84 Å and the next at 3.31)\nTo the three boundaries together, at 400 K and a quarter of a monolayer, the free energy of segregation is -0.78 eV. It would be -0.81 without the vibrations and thermal expansion, which are the learned potential's, on the structures that it relaxed.", "cells": [{"cell": "clean grain", "dft_version": "0.2.0", "k_mesh": [6, 6, 6], "energy_eV": -554207.6411889852, "stress_GPa": [[0.1289, 0.0, -0.0], [0.0, 0.1289, 0.0], [-0.0, 0.0, 0.1289]], "total_site_moment_bohr_magnetons": 210.28, "start_made_by": "the ideal lattice", "start_angstrom": {"symbols": ["Co", "Co", "Co", "Co", "Co", "Co", "Co", "Co", "Co", "Co", "Co", "Co", "Co", "Co", "Co", "Co", "Co", "Co", "Co", "Co", "Co", "Co", "Co", "Co", "Co", "Co", "Co", "Co", "Co", "Co", "Co", "Co", "Co", "Co", "Co", "Co", "Co", "Co", "Co", "Co", "Co", "Co", "Co", "Co", "Co", "Co", "Co", "Co", "Co", "Co", "Co", "Co", "Co", "Co", "Co", "Co", "Co", "Co", "Co", "Co", "Co", "Co", "Co", "Co", "Co", "Co", "Co", "Co", "Co", "Co", "Co", "Co", "Co", "Co", "Co", "Co", "Co", "Co", "Co", "Co", "Co", "Co", "Co", "Co", "Co", "Co", "Co", "Co", "Co", "Co", "Co", "Co", "Co", "Co", "Co", "Co", "Co", "Co", "Co", "Co", "Co", "Co", "Co", "Co", "Co", "Co", "Co", "Co"], "cell": [[10.5414, 0.0, 0.0], [0.0, 10.5414, 0.0], [0.0, 0.0, 10.5414]], "positions": [[0.0, 0.0, 0.0], [0.0, 1.7569, 1.7569], [1.7569, 0.0, 1.7569], [1.7569, 1.7569, 0.0], [0.0, 0.0, 3.5138], [0.0, 1.7569, 5.2707], [1.7569, 0.0, 5.2707], [1.7569, 1.7569, 3.5138], [0.0, 0.0, 7.0276], [0.0, 1.7569, 8.7845], [1.7569, 0.0, 8.7845], [1.7569, 1.7569, 7.0276], [0.0, 3.5138, 0.0], [0.0, 5.2707, 1.7569], [1.7569, 3.5138, 1.7569], [1.7569, 5.2707, 0.0], [0.0, 3.5138, 3.5138], [0.0, 5.2707, 5.2707], [1.7569, 3.5138, 5.2707], [1.7569, 5.2707, 3.5138], [0.0, 3.5138, 7.0276], [0.0, 5.2707, 8.7845], [1.7569, 3.5138, 8.7845], [1.7569, 5.2707, 7.0276], [0.0, 7.0276, 0.0], [0.0, 8.7845, 1.7569], [1.7569, 7.0276, 1.7569], [1.7569, 8.7845, 0.0], [0.0, 7.0276, 3.5138], [0.0, 8.7845, 5.2707], [1.7569, 7.0276, 5.2707], [1.7569, 8.7845, 3.5138], [0.0, 7.0276, 7.0276], [0.0, 8.7845, 8.7845], [1.7569, 7.0276, 8.7845], [1.7569, 8.7845, 7.0276], [3.5138, 0.0, 0.0], [3.5138, 1.7569, 1.7569], [5.2707, 0.0, 1.7569], [5.2707, 1.7569, 0.0], [3.5138, 0.0, 3.5138], [3.5138, 1.7569, 5.2707], [5.2707, 0.0, 5.2707], [5.2707, 1.7569, 3.5138], [3.5138, 0.0, 7.0276], [3.5138, 1.7569, 8.7845], [5.2707, 0.0, 8.7845], [5.2707, 1.7569, 7.0276], [3.5138, 3.5138, 0.0], [3.5138, 5.2707, 1.7569], [5.2707, 3.5138, 1.7569], [5.2707, 5.2707, 0.0], [3.5138, 3.5138, 3.5138], [3.5138, 5.2707, 5.2707], [5.2707, 3.5138, 5.2707], [5.2707, 5.2707, 3.5138], [3.5138, 3.5138, 7.0276], [3.5138, 5.2707, 8.7845], [5.2707, 3.5138, 8.7845], [5.2707, 5.2707, 7.0276], [3.5138, 7.0276, 0.0], [3.5138, 8.7845, 1.7569], [5.2707, 7.0276, 1.7569], [5.2707, 8.7845, 0.0], [3.5138, 7.0276, 3.5138], [3.5138, 8.7845, 5.2707], [5.2707, 7.0276, 5.2707], [5.2707, 8.7845, 3.5138], [3.5138, 7.0276, 7.0276], [3.5138, 8.7845, 8.7845], [5.2707, 7.0276, 8.7845], [5.2707, 8.7845, 7.0276], [7.0276, 0.0, 0.0], [7.0276, 1.7569, 1.7569], [8.7845, 0.0, 1.7569], [8.7845, 1.7569, 0.0], [7.0276, 0.0, 3.5138], [7.0276, 1.7569, 5.2707], [8.7845, 0.0, 5.2707], [8.7845, 1.7569, 3.5138], [7.0276, 0.0, 7.0276], [7.0276, 1.7569, 8.7845], [8.7845, 0.0, 8.7845], [8.7845, 1.7569, 7.0276], [7.0276, 3.5138, 0.0], [7.0276, 5.2707, 1.7569], [8.7845, 3.5138, 1.7569], [8.7845, 5.2707, 0.0], [7.0276, 3.5138, 3.5138], [7.0276, 5.2707, 5.2707], [8.7845, 3.5138, 5.2707], [8.7845, 5.2707, 3.5138], [7.0276, 3.5138, 7.0276], [7.0276, 5.2707, 8.7845], [8.7845, 3.5138, 8.7845], [8.7845, 5.2707, 7.0276], [7.0276, 7.0276, 0.0], [7.0276, 8.7845, 1.7569], [8.7845, 7.0276, 1.7569], [8.7845, 8.7845, 0.0], [7.0276, 7.0276, 3.5138], [7.0276, 8.7845, 5.2707], [8.7845, 7.0276, 5.2707], [8.7845, 8.7845, 3.5138], [7.0276, 7.0276, 7.0276], [7.0276, 8.7845, 8.7845], [8.7845, 7.0276, 8.7845], [8.7845, 8.7845, 7.0276]]}, "relaxed_by_dft_angstrom": {"symbols": ["Co", "Co", "Co", "Co", "Co", "Co", "Co", "Co", "Co", "Co", "Co", "Co", "Co", "Co", "Co", "Co", "Co", "Co", "Co", "Co", "Co", "Co", "Co", "Co", "Co", "Co", "Co", "Co", "Co", "Co", "Co", "Co", "Co", "Co", "Co", "Co", "Co", "Co", "Co", "Co", "Co", "Co", "Co", "Co", "Co", "Co", "Co", "Co", "Co", "Co", "Co", "Co", "Co", "Co", "Co", "Co", "Co", "Co", "Co", "Co", "Co", "Co", "Co", "Co", "Co", "Co", "Co", "Co", "Co", "Co", "Co", "Co", "Co", "Co", "Co", "Co", "Co", "Co", "Co", "Co", "Co", "Co", "Co", "Co", "Co", "Co", "Co", "Co", "Co", "Co", "Co", "Co", "Co", "Co", "Co", "Co", "Co", "Co", "Co", "Co", "Co", "Co", "Co", "Co", "Co", "Co", "Co", "Co"], "cell": [[10.5414, 0.0, 0.0], [0.0, 10.5414, 0.0], [0.0, 0.0, 10.5414]], "positions": [[0.0, 0.0, 0.0], [0.0, 1.7569, 1.7569], [1.7569, 0.0, 1.7569], [1.7569, 1.7569, 0.0], [0.0, 0.0, 3.5138], [0.0, 1.7569, 5.2707], [1.7569, 0.0, 5.2707], [1.7569, 1.7569, 3.5138], [0.0, 0.0, 7.0276], [0.0, 1.7569, 8.7845], [1.7569, 0.0, 8.7845], [1.7569, 1.7569, 7.0276], [0.0, 3.5138, 0.0], [0.0, 5.2707, 1.7569], [1.7569, 3.5138, 1.7569], [1.7569, 5.2707, 0.0], [0.0, 3.5138, 3.5138], [0.0, 5.2707, 5.2707], [1.7569, 3.5138, 5.2707], [1.7569, 5.2707, 3.5138], [0.0, 3.5138, 7.0276], [0.0, 5.2707, 8.7845], [1.7569, 3.5138, 8.7845], [1.7569, 5.2707, 7.0276], [0.0, 7.0276, 0.0], [0.0, 8.7845, 1.7569], [1.7569, 7.0276, 1.7569], [1.7569, 8.7845, 0.0], [0.0, 7.0276, 3.5138], [0.0, 8.7845, 5.2707], [1.7569, 7.0276, 5.2707], [1.7569, 8.7845, 3.5138], [0.0, 7.0276, 7.0276], [0.0, 8.7845, 8.7845], [1.7569, 7.0276, 8.7845], [1.7569, 8.7845, 7.0276], [3.5138, 0.0, 0.0], [3.5138, 1.7569, 1.7569], [5.2707, 0.0, 1.7569], [5.2707, 1.7569, 0.0], [3.5138, 0.0, 3.5138], [3.5138, 1.7569, 5.2707], [5.2707, 0.0, 5.2707], [5.2707, 1.7569, 3.5138], [3.5138, 0.0, 7.0276], [3.5138, 1.7569, 8.7845], [5.2707, 0.0, 8.7845], [5.2707, 1.7569, 7.0276], [3.5138, 3.5138, 0.0], [3.5138, 5.2707, 1.7569], [5.2707, 3.5138, 1.7569], [5.2707, 5.2707, 0.0], [3.5138, 3.5138, 3.5138], [3.5138, 5.2707, 5.2707], [5.2707, 3.5138, 5.2707], [5.2707, 5.2707, 3.5138], [3.5138, 3.5138, 7.0276], [3.5138, 5.2707, 8.7845], [5.2707, 3.5138, 8.7845], [5.2707, 5.2707, 7.0276], [3.5138, 7.0276, 0.0], [3.5138, 8.7845, 1.7569], [5.2707, 7.0276, 1.7569], [5.2707, 8.7845, 0.0], [3.5138, 7.0276, 3.5138], [3.5138, 8.7845, 5.2707], [5.2707, 7.0276, 5.2707], [5.2707, 8.7845, 3.5138], [3.5138, 7.0276, 7.0276], [3.5138, 8.7845, 8.7845], [5.2707, 7.0276, 8.7845], [5.2707, 8.7845, 7.0276], [7.0276, 0.0, 0.0], [7.0276, 1.7569, 1.7569], [8.7845, 0.0, 1.7569], [8.7845, 1.7569, 0.0], [7.0276, 0.0, 3.5138], [7.0276, 1.7569, 5.2707], [8.7845, 0.0, 5.2707], [8.7845, 1.7569, 3.5138], [7.0276, 0.0, 7.0276], [7.0276, 1.7569, 8.7845], [8.7845, 0.0, 8.7845], [8.7845, 1.7569, 7.0276], [7.0276, 3.5138, 0.0], [7.0276, 5.2707, 1.7569], [8.7845, 3.5138, 1.7569], [8.7845, 5.2707, 0.0], [7.0276, 3.5138, 3.5138], [7.0276, 5.2707, 5.2707], [8.7845, 3.5138, 5.2707], [8.7845, 5.2707, 3.5138], [7.0276, 3.5138, 7.0276], [7.0276, 5.2707, 8.7845], [8.7845, 3.5138, 8.7845], [8.7845, 5.2707, 7.0276], [7.0276, 7.0276, 0.0], [7.0276, 8.7845, 1.7569], [8.7845, 7.0276, 1.7569], [8.7845, 8.7845, 0.0], [7.0276, 7.0276, 3.5138], [7.0276, 8.7845, 5.2707], [8.7845, 7.0276, 5.2707], [8.7845, 8.7845, 3.5138], [7.0276, 7.0276, 7.0276], [7.0276, 8.7845, 8.7845], [8.7845, 7.0276, 8.7845], [8.7845, 8.7845, 7.0276]]}}, {"cell": "grain with one Sn", "site": "in place of one Co, 12 neighbours at 2.59 Å and the next at 3.51", "energy_from_the_grain_eV": 0.0, "dft_version": "0.2.0", "k_mesh": [6, 6, 6], "energy_eV": -555113.5116075638, "stress_GPa": [[-1.4622, 0.0, -0.0], [0.0, -1.4622, -0.0], [-0.0, -0.0, -1.4622]], "total_site_moment_bohr_magnetons": 207.21, "start_made_by": "relaxation in the learned potential PET-OMat", "start_angstrom": {"symbols": ["Sn", "Co", "Co", "Co", "Co", "Co", "Co", "Co", "Co", "Co", "Co", "Co", "Co", "Co", "Co", "Co", "Co", "Co", "Co", "Co", "Co", "Co", "Co", "Co", "Co", "Co", "Co", "Co", "Co", "Co", "Co", "Co", "Co", "Co", "Co", "Co", "Co", "Co", "Co", "Co", "Co", "Co", "Co", "Co", "Co", "Co", "Co", "Co", "Co", "Co", "Co", "Co", "Co", "Co", "Co", "Co", "Co", "Co", "Co", "Co", "Co", "Co", "Co", "Co", "Co", "Co", "Co", "Co", "Co", "Co", "Co", "Co", "Co", "Co", "Co", "Co", "Co", "Co", "Co", "Co", "Co", "Co", "Co", "Co", "Co", "Co", "Co", "Co", "Co", "Co", "Co", "Co", "Co", "Co", "Co", "Co", "Co", "Co", "Co", "Co", "Co", "Co", "Co", "Co", "Co", "Co", "Co", "Co"], "cell": [[10.5414, 0.0, 0.0], [0.0, 10.5414, 0.0], [0.0, 0.0, 10.5414]], "positions": [[0.001141, 0.002503, 0.005775], [0.001141, 1.843692, 1.846964], [1.842331, 0.002503, 1.846964], [1.842331, 1.843692, 0.005775], [0.001141, 0.002503, 3.513317], [0.001141, 1.758084, 5.276475], [1.756722, 0.002503, 5.276475], [1.768479, 1.76984, 3.531274], [0.001141, 0.002503, 7.039633], [0.001141, 1.843692, 8.705986], [1.842331, 0.002503, 8.705986], [1.768479, 1.76984, 7.021676], [0.001141, 3.510045, 0.005775], [0.001141, 5.273203, 1.761356], [1.768479, 3.528002, 1.773112], [1.756722, 5.273203, 0.005775], [0.001141, 3.529671, 3.532943], [0.001141, 5.273203, 5.276475], [1.762454, 3.524208, 5.276475], [1.762454, 5.273203, 3.52748], [0.001141, 3.529671, 7.020007], [0.001141, 5.273203, 8.791594], [1.768479, 3.528002, 8.779838], [1.762454, 5.273203, 7.02547], [0.001141, 7.036361, 0.005775], [0.001141, 8.702714, 1.846964], [1.768479, 7.018404, 1.773112], [1.842331, 8.702714, 0.005775], [0.001141, 7.016735, 3.532943], [0.001141, 8.788322, 5.276475], [1.762454, 7.022198, 5.276475], [1.768479, 8.776566, 3.531274], [0.001141, 7.016735, 7.020007], [0.001141, 8.702714, 8.705986], [1.768479, 7.018404, 8.779838], [1.768479, 8.776566, 7.021676], [3.508683, 0.002503, 0.005775], [3.52664, 1.76984, 1.773112], [5.271841, 0.002503, 1.761356], [5.271841, 1.758084, 0.005775], [3.52831, 0.002503, 3.532943], [3.522846, 1.763815, 5.276475], [5.271841, 0.002503, 5.276475], [5.271841, 1.763815, 3.52748], [3.52831, 0.002503, 7.020007], [3.52664, 1.76984, 8.779838], [5.271841, 0.002503, 8.791594], [5.271841, 1.763815, 7.02547], [3.52831, 3.529671, 0.005775], [3.522846, 5.273203, 1.767087], [5.271841, 3.524208, 1.767087], [5.271841, 5.273203, 0.005775], [3.520691, 3.522053, 3.525325], [3.518222, 5.273203, 5.276475], [5.271841, 3.519584, 5.276475], [5.271841, 5.273203, 3.522856], [3.520691, 3.522053, 7.027625], [3.522846, 5.273203, 8.785863], [5.271841, 3.524208, 8.785863], [5.271841, 5.273203, 7.030094], [3.52831, 7.016735, 0.005775], [3.52664, 8.776566, 1.773112], [5.271841, 7.022198, 1.767087], [5.271841, 8.788322, 0.005775], [3.520691, 7.024353, 3.525325], [3.522846, 8.782591, 5.276475], [5.271841, 7.026822, 5.276475], [5.271841, 8.782591, 3.52748], [3.520691, 7.024353, 7.027625], [3.52664, 8.776566, 8.779838], [5.271841, 7.022198, 8.785863], [5.271841, 8.782591, 7.02547], [7.035, 0.002503, 0.005775], [7.017043, 1.76984, 1.773112], [8.701352, 0.002503, 1.846964], [8.701352, 1.843692, 0.005775], [7.015373, 0.002503, 3.532943], [7.020836, 1.763815, 5.276475], [8.78696, 0.002503, 5.276475], [8.775204, 1.76984, 3.531274], [7.015373, 0.002503, 7.020007], [7.017043, 1.76984, 8.779838], [8.701352, 0.002503, 8.705986], [8.775204, 1.76984, 7.021676], [7.015373, 3.529671, 0.005775], [7.020836, 5.273203, 1.767087], [8.775204, 3.528002, 1.773112], [8.78696, 5.273203, 0.005775], [7.022991, 3.522053, 3.525325], [7.02546, 5.273203, 5.276475], [8.781229, 3.524208, 5.276475], [8.781229, 5.273203, 3.52748], [7.022991, 3.522053, 7.027625], [7.020836, 5.273203, 8.785863], [8.775204, 3.528002, 8.779838], [8.781229, 5.273203, 7.02547], [7.015373, 7.016735, 0.005775], [7.017043, 8.776566, 1.773112], [8.775204, 7.018404, 1.773112], [8.701352, 8.702714, 0.005775], [7.022991, 7.024353, 3.525325], [7.020836, 8.782591, 5.276475], [8.781229, 7.022198, 5.276475], [8.775204, 8.776566, 3.531274], [7.022991, 7.024353, 7.027625], [7.017043, 8.776566, 8.779838], [8.775204, 7.018404, 8.779838], [8.775204, 8.776566, 7.021676]]}, "relaxed_by_dft_angstrom": {"symbols": ["Sn", "Co", "Co", "Co", "Co", "Co", "Co", "Co", "Co", "Co", "Co", "Co", "Co", "Co", "Co", "Co", "Co", "Co", "Co", "Co", "Co", "Co", "Co", "Co", "Co", "Co", "Co", "Co", "Co", "Co", "Co", "Co", "Co", "Co", "Co", "Co", "Co", "Co", "Co", "Co", "Co", "Co", "Co", "Co", "Co", "Co", "Co", "Co", "Co", "Co", "Co", "Co", "Co", "Co", "Co", "Co", "Co", "Co", "Co", "Co", "Co", "Co", "Co", "Co", "Co", "Co", "Co", "Co", "Co", "Co", "Co", "Co", "Co", "Co", "Co", "Co", "Co", "Co", "Co", "Co", "Co", "Co", "Co", "Co", "Co", "Co", "Co", "Co", "Co", "Co", "Co", "Co", "Co", "Co", "Co", "Co", "Co", "Co", "Co", "Co", "Co", "Co", "Co", "Co", "Co", "Co", "Co", "Co"], "cell": [[10.5414, 0.0, 0.0], [0.0, 10.5414, 0.0], [0.0, 0.0, 10.5414]], "positions": [[0.001141, 0.002503, 0.005775], [0.001141, 1.831595, 1.834867], [1.830233, 0.002503, 1.834867], [1.830233, 1.831595, 0.005775], [0.001141, 0.002503, 3.519008], [0.001141, 1.761829, 5.276475], [1.760468, 0.002503, 5.276475], [1.770775, 1.772137, 3.532159], [0.001141, 0.002503, 7.033942], [0.001141, 1.831595, 8.718083], [1.830233, 0.002503, 8.718083], [1.770775, 1.772137, 7.020791], [0.001141, 3.515736, 0.005775], [0.001141, 5.273203, 1.765101], [1.770775, 3.528887, 1.775409], [1.760468, 5.273203, 0.005775], [0.001141, 3.52858, 3.531852], [0.001141, 5.273203, 5.276475], [1.763352, 3.524768, 5.276475], [1.763352, 5.273203, 3.52804], [0.001141, 3.52858, 7.021098], [0.001141, 5.273203, 8.787849], [1.770775, 3.528887, 8.777541], [1.763352, 5.273203, 7.02491], [0.001141, 7.03067, 0.005775], [0.001141, 8.714811, 1.834867], [1.770775, 7.017519, 1.775409], [1.830233, 8.714811, 0.005775], [0.001141, 7.017826, 3.531852], [0.001141, 8.784577, 5.276475], [1.763352, 7.021638, 5.276475], [1.770775, 8.774269, 3.532159], [0.001141, 7.017826, 7.021098], [0.001141, 8.714811, 8.718083], [1.770775, 7.017519, 8.777541], [1.770775, 8.774269, 7.020791], [3.514375, 0.002503, 0.005775], [3.527525, 1.772137, 1.775409], [5.271841, 0.002503, 1.765101], [5.271841, 1.761829, 0.005775], [3.527218, 0.002503, 3.531852], [3.523407, 1.764714, 5.276475], [5.271841, 0.002503, 5.276475], [5.271841, 1.764714, 3.52804], [3.527218, 0.002503, 7.021098], [3.527525, 1.772137, 8.777541], [5.271841, 0.002503, 8.787849], [5.271841, 1.764714, 7.02491], [3.527218, 3.52858, 0.005775], [3.523407, 5.273203, 1.767986], [5.271841, 3.524768, 1.767986], [5.271841, 5.273203, 0.005775], [3.52104, 3.522402, 3.525674], [3.519169, 5.273203, 5.276475], [5.271841, 3.520531, 5.276475], [5.271841, 5.273203, 3.523803], [3.52104, 3.522402, 7.027276], [3.523407, 5.273203, 8.784964], [5.271841, 3.524768, 8.784964], [5.271841, 5.273203, 7.029147], [3.527218, 7.017826, 0.005775], [3.527525, 8.774269, 1.775409], [5.271841, 7.021638, 1.767986], [5.271841, 8.784577, 0.005775], [3.52104, 7.024004, 3.525674], [3.523407, 8.781692, 5.276475], [5.271841, 7.025875, 5.276475], [5.271841, 8.781692, 3.52804], [3.52104, 7.024004, 7.027276], [3.527525, 8.774269, 8.777541], [5.271841, 7.021638, 8.784964], [5.271841, 8.781692, 7.02491], [7.029308, 0.002503, 0.005775], [7.016157, 1.772137, 1.775409], [8.71345, 0.002503, 1.834867], [8.71345, 1.831595, 0.005775], [7.016464, 0.002503, 3.531852], [7.020276, 1.764714, 5.276475], [8.783215, 0.002503, 5.276475], [8.772907, 1.772137, 3.532159], [7.016464, 0.002503, 7.021098], [7.016157, 1.772137, 8.777541], [8.71345, 0.002503, 8.718083], [8.772907, 1.772137, 7.020791], [7.016464, 3.52858, 0.005775], [7.020276, 5.273203, 1.767986], [8.772907, 3.528887, 1.775409], [8.783215, 5.273203, 0.005775], [7.022642, 3.522402, 3.525674], [7.024514, 5.273203, 5.276475], [8.78033, 3.524768, 5.276475], [8.78033, 5.273203, 3.52804], [7.022642, 3.522402, 7.027276], [7.020276, 5.273203, 8.784964], [8.772907, 3.528887, 8.777541], [8.78033, 5.273203, 7.02491], [7.016464, 7.017826, 0.005775], [7.016157, 8.774269, 1.775409], [8.772907, 7.017519, 1.775409], [8.71345, 8.714811, 0.005775], [7.022642, 7.024004, 3.525674], [7.020276, 8.781692, 5.276475], [8.78033, 7.021638, 5.276475], [8.772907, 8.774269, 3.532159], [7.022642, 7.024004, 7.027276], [7.016157, 8.774269, 8.777541], [8.772907, 7.017519, 8.777541], [8.772907, 8.774269, 7.020791]]}}, {"cell": "clean Σ5(210) tilt boundary", "dft_version": "0.2.0", "k_mesh": [5, 4, 2], "energy_eV": -451566.4246210194, "stress_GPa": [[1.6314, -0.0106, 0.0351], [-0.0106, 3.216, 0.0229], [0.0351, 0.0229, 0.1059]], "total_site_moment_bohr_magnetons": 171.86, "start_made_by": "relaxation in the learned potential PET-OMat", "start_angstrom": {"symbols": ["Co", "Co", "Co", "Co", "Co", "Co", "Co", "Co", "Co", "Co", "Co", "Co", "Co", "Co", "Co", "Co", "Co", "Co", "Co", "Co", "Co", "Co", "Co", "Co", "Co", "Co", "Co", "Co", "Co", "Co", "Co", "Co", "Co", "Co", "Co", "Co", "Co", "Co", "Co", "Co", "Co", "Co", "Co", "Co", "Co", "Co", "Co", "Co", "Co", "Co", "Co", "Co", "Co", "Co", "Co", "Co", "Co", "Co", "Co", "Co", "Co", "Co", "Co", "Co", "Co", "Co", "Co", "Co", "Co", "Co", "Co", "Co", "Co", "Co", "Co", "Co", "Co", "Co", "Co", "Co", "Co", "Co", "Co", "Co", "Co", "Co", "Co", "Co"], "cell": [[7.0276, 0.0, 0.0], [0.0, 7.857096, -0.0], [-1.7569, -0.78571, 17.805987]], "positions": [[1.753147, 3.133728, 14.070207], [3.510207, 4.693011, 14.590036], [1.753363, 6.259583, 15.442981], [1.753302, 3.944539, 16.295298], [3.510115, 5.486709, 17.005949], [5.267083, -0.78548, 17.817278], [1.753352, 1.585137, 0.82262], [3.510165, 3.127307, 1.533271], [3.510104, 0.812263, 2.385587], [1.75326, 2.378835, 3.238532], [3.510319, 3.938118, 3.758361], [1.752694, 5.520577, 12.975297], [1.753119, 3.137698, 11.877654], [3.509909, 4.696283, 11.354159], [3.509965, 2.325697, 10.513047], [1.753144, 3.947771, 9.649158], [1.753283, 1.571649, 8.914284], [3.510322, 3.124075, 8.17941], [1.753502, 4.74615, 7.315522], [1.753558, 2.375563, 6.474409], [3.510348, 3.934149, 5.950914], [3.510773, 1.551269, 4.853271], [3.510047, 7.062276, 14.070207], [5.267107, 0.764463, 14.590036], [3.510263, 2.331036, 15.442981], [3.510202, 0.015991, 16.295298], [5.267015, 1.558161, 17.005949], [-0.003617, 3.143068, 17.817278], [3.510252, 5.513685, 0.82262], [5.267065, 7.055855, 1.533271], [5.267004, 4.740811, 2.385587], [3.51016, 6.307383, 3.238532], [5.267219, 0.00957, 3.758361], [3.509594, 1.59203, 12.975297], [3.510019, 7.066245, 11.877654], [5.266809, 0.767735, 11.354159], [5.266865, 6.254244, 10.513047], [3.510044, 0.019223, 9.649158], [3.510183, 5.500197, 8.914284], [5.267222, 7.052623, 8.17941], [3.510402, 0.817602, 7.315522], [3.510458, 6.304111, 6.474409], [5.267248, 0.005601, 5.950914], [5.267673, 5.479817, 4.853271], [5.266947, 3.133728, 14.070207], [-0.003593, 4.693011, 14.590036], [5.267163, 6.259583, 15.442981], [5.267102, 3.944539, 16.295298], [-0.003685, 5.486709, 17.005949], [1.753283, -0.78548, 17.817278], [5.267152, 1.585137, 0.82262], [-0.003635, 3.127307, 1.533271], [-0.003696, 0.812263, 2.385587], [5.26706, 2.378835, 3.238532], [-0.003481, 3.938118, 3.758361], [5.266494, 5.520577, 12.975297], [5.266919, 3.137698, 11.877654], [-0.003891, 4.696283, 11.354159], [-0.003835, 2.325697, 10.513047], [5.266944, 3.947771, 9.649158], [5.267083, 1.571649, 8.914284], [-0.003478, 3.124075, 8.17941], [5.267302, 4.74615, 7.315522], [5.267358, 2.375563, 6.474409], [-0.003452, 3.934149, 5.950914], [-0.003027, 1.551269, 4.853271], [-0.003753, 7.062276, 14.070207], [1.753307, 0.764463, 14.590036], [-0.003537, 2.331036, 15.442981], [-0.003598, 0.015991, 16.295298], [1.753215, 1.558161, 17.005949], [3.510183, 3.143068, 17.817278], [-0.003548, 5.513685, 0.82262], [1.753265, 7.055855, 1.533271], [1.753204, 4.740811, 2.385587], [-0.00364, 6.307383, 3.238532], [1.753419, 0.00957, 3.758361], [-0.004206, 1.59203, 12.975297], [-0.003781, 7.066245, 11.877654], [1.753009, 0.767735, 11.354159], [1.753065, 6.254244, 10.513047], [-0.003756, 0.019223, 9.649158], [-0.003617, 5.500197, 8.914284], [1.753422, 7.052623, 8.17941], [-0.003398, 0.817602, 7.315522], [-0.003342, 6.304111, 6.474409], [1.753448, 0.005601, 5.950914], [1.753873, 5.479817, 4.853271]]}, "relaxed_by_dft_angstrom": {"symbols": ["Co", "Co", "Co", "Co", "Co", "Co", "Co", "Co", "Co", "Co", "Co", "Co", "Co", "Co", "Co", "Co", "Co", "Co", "Co", "Co", "Co", "Co", "Co", "Co", "Co", "Co", "Co", "Co", "Co", "Co", "Co", "Co", "Co", "Co", "Co", "Co", "Co", "Co", "Co", "Co", "Co", "Co", "Co", "Co", "Co", "Co", "Co", "Co", "Co", "Co", "Co", "Co", "Co", "Co", "Co", "Co", "Co", "Co", "Co", "Co", "Co", "Co", "Co", "Co", "Co", "Co", "Co", "Co", "Co", "Co", "Co", "Co", "Co", "Co", "Co", "Co", "Co", "Co", "Co", "Co", "Co", "Co", "Co", "Co", "Co", "Co", "Co", "Co"], "cell": [[7.0276, 0.0, 0.0], [0.0, 7.857096, 0.0], [-1.7569, -0.78571, 17.805987]], "positions": [[1.753403, 3.126752, 14.063715], [3.510309, 4.68473, 14.605615], [1.753304, 6.254845, 15.459917], [1.75337, 3.94184, 16.287407], [3.510266, 5.491234, 17.007361], [5.267083, -0.78548, 17.817278], [1.753201, 1.580612, 0.821207], [3.510097, 3.130007, 1.541161], [3.510163, 0.817001, 2.368651], [1.753158, 2.387116, 3.222953], [3.510063, 3.945094, 3.764853], [1.753025, 5.52484, 12.976732], [1.752983, 3.131037, 11.879602], [3.509924, 4.687573, 11.351225], [3.509956, 2.321942, 10.498071], [1.753191, 3.946679, 9.653115], [1.753283, 1.571649, 8.914284], [3.510276, 3.125167, 8.175454], [1.753511, 4.749904, 7.330497], [1.753543, 2.384273, 6.477343], [3.510484, 3.940809, 5.948966], [3.510442, 1.547006, 4.851836], [3.510303, 7.0553, 14.063715], [5.267209, 0.756182, 14.605615], [3.510204, 2.326297, 15.459917], [3.51027, 0.013292, 16.287407], [5.267166, 1.562686, 17.007361], [-0.003617, 3.143068, 17.817278], [3.510101, 5.50916, 0.821207], [5.266997, 7.058555, 1.541161], [5.267063, 4.745549, 2.368651], [3.510058, 6.315664, 3.222953], [5.266963, 0.016546, 3.764853], [3.509925, 1.596292, 12.976732], [3.509883, 7.059585, 11.879602], [5.266824, 0.759025, 11.351225], [5.266856, 6.25049, 10.498071], [3.510091, 0.018131, 9.653115], [3.510183, 5.500197, 8.914284], [5.267176, 7.053715, 8.175454], [3.510411, 0.821356, 7.330497], [3.510443, 6.312821, 6.477343], [5.267384, 0.012261, 5.948966], [5.267342, 5.475554, 4.851836], [5.267203, 3.126752, 14.063715], [-0.003491, 4.68473, 14.605615], [5.267104, 6.254845, 15.459917], [5.26717, 3.94184, 16.287407], [-0.003534, 5.491234, 17.007361], [1.753283, -0.78548, 17.817278], [5.267001, 1.580612, 0.821207], [-0.003703, 3.130007, 1.541161], [-0.003637, 0.817001, 2.368651], [5.266958, 2.387116, 3.222953], [-0.003737, 3.945094, 3.764853], [5.266825, 5.52484, 12.976732], [5.266783, 3.131037, 11.879602], [-0.003876, 4.687573, 11.351225], [-0.003844, 2.321942, 10.498071], [5.266991, 3.946679, 9.653115], [5.267083, 1.571649, 8.914284], [-0.003524, 3.125167, 8.175454], [5.267311, 4.749904, 7.330497], [5.267343, 2.384273, 6.477343], [-0.003316, 3.940809, 5.948966], [-0.003358, 1.547006, 4.851836], [-0.003497, 7.0553, 14.063715], [1.753409, 0.756182, 14.605615], [-0.003596, 2.326297, 15.459917], [-0.00353, 0.013292, 16.287407], [1.753366, 1.562686, 17.007361], [3.510183, 3.143068, 17.817278], [-0.003699, 5.50916, 0.821207], [1.753197, 7.058555, 1.541161], [1.753263, 4.745549, 2.368651], [-0.003742, 6.315664, 3.222953], [1.753163, 0.016546, 3.764853], [-0.003875, 1.596292, 12.976732], [-0.003917, 7.059585, 11.879602], [1.753024, 0.759025, 11.351225], [1.753056, 6.25049, 10.498071], [-0.003709, 0.018131, 9.653115], [-0.003617, 5.500197, 8.914284], [1.753376, 7.053715, 8.175454], [-0.003389, 0.821356, 7.330497], [-0.003357, 6.312821, 6.477343], [1.753584, 0.012261, 5.948966], [1.753542, 5.475554, 4.851836]]}}, {"cell": "Σ5(210) tilt boundary with one Sn", "site": "in place of one Co, 0.0 Å from site 3, 12 neighbours at 2.66–2.68 Å and the next at 3.49", "energy_from_the_grain_eV": -1.086, "dft_version": "0.2.0", "k_mesh": [5, 4, 2], "energy_eV": -452473.3690166044, "stress_GPa": [[-0.1353, -0.0114, 0.0095], [-0.0114, 1.6151, -0.011], [0.0095, -0.011, -2.0283]], "total_site_moment_bohr_magnetons": 168.61, "start_made_by": "relaxation in the learned potential PET-OMat", "start_angstrom": {"symbols": ["Co", "Co", "Co", "Co", "Co", "Co", "Co", "Co", "Co", "Co", "Co", "Co", "Co", "Co", "Co", "Co", "Co", "Co", "Co", "Co", "Co", "Co", "Co", "Co", "Co", "Co", "Co", "Co", "Co", "Co", "Co", "Co", "Co", "Co", "Co", "Co", "Co", "Co", "Co", "Co", "Co", "Co", "Co", "Co", "Co", "Co", "Co", "Co", "Co", "Co", "Co", "Co", "Co", "Co", "Co", "Co", "Co", "Co", "Co", "Co", "Co", "Co", "Co", "Co", "Co", "Co", "Co", "Co", "Co", "Co", "Co", "Co", "Co", "Co", "Co", "Co", "Co", "Sn", "Co", "Co", "Co", "Co", "Co", "Co", "Co", "Co", "Co", "Co"], "cell": [[7.0276, 0.0, 0.0], [0.0, 7.857096, 0.0], [-1.7569, -0.78571, 17.805987]], "positions": [[1.823774, 3.161848, 14.086505], [3.510113, 4.69942, 14.68145], [1.755816, 6.245387, 15.49161], [1.753387, 3.938942, 16.331808], [3.51029, 5.486752, 17.051301], [5.276256, -0.793133, 17.845877], [1.752972, 1.579099, 0.845789], [3.509027, 3.133217, 1.573802], [3.509341, 0.824422, 2.383935], [1.752847, 2.396881, 3.243972], [3.510639, 3.958935, 3.773958], [1.778802, 5.508548, 12.981267], [1.821766, 3.167336, 11.869556], [3.508919, 4.706812, 11.284962], [3.509949, 2.334747, 10.439336], [1.753608, 3.950002, 9.623177], [1.754101, 1.581131, 8.865997], [3.510354, 3.133143, 8.142175], [1.749254, 4.759253, 7.316608], [1.753125, 2.400199, 6.440554], [3.510497, 3.962544, 5.944086], [3.509705, 1.554145, 4.847897], [3.510458, 7.041517, 14.071464], [5.19423, 0.740878, 14.75117], [3.510124, 2.333844, 15.532929], [3.510185, -0.003849, 16.329414], [5.2663, 1.561198, 17.061465], [-0.003687, 3.140557, 17.854355], [3.507278, 5.510233, 0.851052], [5.2668, 7.062755, 1.561624], [5.266249, 4.757077, 2.391178], [3.510822, 6.328108, 3.245146], [5.266592, 0.029047, 3.770885], [3.509351, 1.563095, 12.978649], [3.509896, 7.052996, 11.881081], [5.19811, 0.750598, 11.20966], [5.26373, 6.247515, 10.479463], [3.509904, 0.009994, 9.61972], [3.510249, 5.506296, 8.87951], [5.279549, 7.053092, 8.159071], [3.510378, 0.828399, 7.309563], [3.510006, 6.327798, 6.463832], [5.269225, 0.023256, 5.946429], [5.267832, 5.489523, 4.854508], [5.197142, 3.162259, 14.086258], [-0.003728, 4.664061, 14.620602], [5.264718, 6.245616, 15.491722], [5.267063, 3.938949, 16.331526], [-0.003664, 5.485808, 17.027481], [1.743876, -0.793081, 17.845706], [5.266979, 1.577539, 0.852683], [-0.002845, 3.132795, 1.57264], [-0.002772, 0.824348, 2.384452], [5.267023, 2.398048, 3.247265], [-0.004068, 3.960537, 3.770313], [5.241006, 5.508419, 12.981448], [5.197967, 3.168399, 11.869408], [-0.004239, 4.670952, 11.346844], [-0.004139, 2.368508, 10.405346], [5.266568, 3.950268, 9.623204], [5.266136, 1.581256, 8.866238], [-0.003711, 3.132753, 8.146948], [5.271481, 4.75913, 7.316327], [5.266692, 2.400173, 6.439388], [-0.002917, 3.956298, 5.938119], [-0.00241, 1.552828, 4.848984], [-0.003087, 6.973668, 14.089411], [1.826223, 0.740858, 14.752052], [-0.003451, 2.367657, 15.566798], [-0.003467, 0.01145, 16.300072], [1.754386, 1.561544, 17.062433], [3.510071, 3.143757, 17.863178], [-0.001093, 5.510013, 0.851449], [1.753082, 7.059379, 1.559958], [1.753981, 4.757461, 2.396683], [-0.004756, 6.329242, 3.245155], [1.753817, 0.026735, 3.770677], [-0.003601, 1.568101, 12.982954], [-0.003113, 6.980477, 11.864772], [1.820979, 0.750641, 11.208875], [1.756193, 6.247566, 10.478513], [-0.003882, 0.024712, 9.651346], [-0.003707, 5.501821, 8.909173], [1.741028, 7.053311, 8.158957], [-0.003588, 0.831701, 7.315844], [-0.003854, 6.322997, 6.467995], [1.75209, 0.023271, 5.946472], [1.753312, 5.489661, 4.854718]]}, "relaxed_by_dft_angstrom": {"symbols": ["Co", "Co", "Co", "Co", "Co", "Co", "Co", "Co", "Co", "Co", "Co", "Co", "Co", "Co", "Co", "Co", "Co", "Co", "Co", "Co", "Co", "Co", "Co", "Co", "Co", "Co", "Co", "Co", "Co", "Co", "Co", "Co", "Co", "Co", "Co", "Co", "Co", "Co", "Co", "Co", "Co", "Co", "Co", "Co", "Co", "Co", "Co", "Co", "Co", "Co", "Co", "Co", "Co", "Co", "Co", "Co", "Co", "Co", "Co", "Co", "Co", "Co", "Co", "Co", "Co", "Co", "Co", "Co", "Co", "Co", "Co", "Co", "Co", "Co", "Co", "Co", "Co", "Sn", "Co", "Co", "Co", "Co", "Co", "Co", "Co", "Co", "Co", "Co"], "cell": [[7.0276, 0.0, 0.0], [0.0, 7.857096, 0.0], [-1.7569, -0.78571, 17.805987]], "positions": [[1.842952, 3.157605, 14.090363], [3.510354, 4.709461, 14.692146], [1.750303, 6.239375, 15.492859], [1.750574, 3.934267, 16.334468], [3.510144, 5.482646, 17.048617], [5.271918, -0.793444, 17.849714], [1.753125, 1.58163, 0.85079], [3.508173, 3.134026, 1.572601], [3.509458, 0.825345, 2.390873], [1.75326, 2.398699, 3.253381], [3.509989, 3.957725, 3.7716], [1.786737, 5.504151, 12.982143], [1.839733, 3.166488, 11.8696], [3.50982, 4.719343, 11.272042], [3.510023, 2.340364, 10.42076], [1.750509, 3.944174, 9.61994], [1.755125, 1.578408, 8.861841], [3.510184, 3.133969, 8.136173], [1.751377, 4.759436, 7.312592], [1.753808, 2.401969, 6.438661], [3.510031, 3.962115, 5.939173], [3.509713, 1.549637, 4.846135], [3.510254, 7.044177, 14.075757], [5.206325, 0.735393, 14.751208], [3.510191, 2.337189, 15.550771], [3.50995, -0.008365, 16.337459], [5.266344, 1.557026, 17.065717], [-0.003782, 3.140399, 17.862073], [3.508236, 5.511595, 0.854153], [5.266849, 7.062027, 1.564094], [5.266733, 4.760503, 2.400227], [3.510961, 6.328712, 3.253981], [5.266803, 0.027709, 3.770042], [3.509891, 1.566304, 12.980535], [3.509973, 7.05659, 11.878669], [5.207546, 0.747653, 11.203994], [5.269637, 6.241395, 10.479169], [3.510147, 0.007697, 9.611025], [3.509989, 5.501228, 8.883001], [5.272208, 7.05238, 8.155773], [3.510279, 0.83052, 7.303146], [3.509907, 6.327999, 6.450058], [5.271475, 0.024405, 5.945356], [5.268804, 5.487495, 4.853688], [5.177251, 3.157485, 14.090081], [-0.003772, 4.669848, 14.62109], [5.269926, 6.239501, 15.493052], [5.269799, 3.934236, 16.334496], [-0.003666, 5.483738, 17.033425], [1.748236, -0.793502, 17.849391], [5.266849, 1.581627, 0.854844], [-0.001958, 3.133784, 1.572507], [-0.003256, 0.825918, 2.391604], [5.266699, 2.399172, 3.25477], [-0.003614, 3.958485, 3.770991], [5.233211, 5.504008, 12.981883], [5.180336, 3.166471, 11.869246], [-0.003661, 4.679321, 11.345575], [-0.003752, 2.359366, 10.426086], [5.269591, 3.944395, 9.619694], [5.265317, 1.578483, 8.861516], [-0.003543, 3.131115, 8.142207], [5.269099, 4.75952, 7.312018], [5.267117, 2.401707, 6.438032], [-0.003229, 3.9587, 5.939016], [-0.002889, 1.553119, 4.845858], [-0.003845, 7.001159, 14.08865], [1.814021, 0.735309, 14.750874], [-0.00369, 2.356568, 15.540648], [-0.003524, 0.002085, 16.319105], [1.753836, 1.557276, 17.065606], [3.510131, 3.144754, 17.869494], [-0.001814, 5.511443, 0.854298], [1.753131, 7.05877, 1.561212], [1.753493, 4.758893, 2.399135], [-0.004699, 6.329776, 3.252787], [1.753159, 0.025866, 3.768597], [-0.003739, 1.58902, 12.984253], [-0.003785, 7.011886, 11.862382], [1.812484, 0.747595, 11.203965], [1.750373, 6.241623, 10.479032], [-0.003657, 0.016132, 9.627174], [-0.003519, 5.499499, 8.90136], [1.748322, 7.052668, 8.155231], [-0.003204, 0.833804, 7.309965], [-0.002924, 6.324278, 6.463363], [1.74938, 0.025689, 5.944178], [1.751797, 5.487429, 4.853121]]}}, {"cell": "Σ5(210) tilt boundary with one Sn", "site": "in place of one Co, 0.3 Å from site 2, 12 neighbours at 2.53–3.05 Å and the next at 3.25", "energy_from_the_grain_eV": -0.703, "dft_version": "0.2.0", "k_mesh": [5, 4, 2], "energy_eV": -452472.99972961453, "stress_GPa": [[-0.0306, -0.0117, 0.0114], [-0.0117, 1.3501, -0.3033], [0.0114, -0.3033, -1.7492]], "total_site_moment_bohr_magnetons": 168.67, "start_made_by": "relaxation in the learned potential PET-OMat", "start_angstrom": {"symbols": ["Co", "Co", "Co", "Co", "Co", "Co", "Co", "Co", "Co", "Co", "Co", "Co", "Co", "Co", "Co", "Co", "Co", "Co", "Co", "Co", "Co", "Co", "Co", "Co", "Co", "Co", "Co", "Co", "Co", "Co", "Co", "Co", "Co", "Co", "Co", "Co", "Co", "Co", "Co", "Co", "Co", "Co", "Co", "Co", "Co", "Co", "Co", "Co", "Co", "Co", "Co", "Co", "Co", "Co", "Co", "Co", "Co", "Sn", "Co", "Co", "Co", "Co", "Co", "Co", "Co", "Co", "Co", "Co", "Co", "Co", "Co", "Co", "Co", "Co", "Co", "Co", "Co", "Co", "Co", "Co", "Co", "Co", "Co", "Co", "Co", "Co", "Co", "Co"], "cell": [[7.0276, 0.0, 0.0], [0.0, 7.857096, 0.0], [-1.7569, -0.78571, 17.805987]], "positions": [[1.765744, 3.141217, 14.083703], [3.509591, 4.683143, 14.726979], [1.754786, 6.266394, 15.516625], [1.747347, 3.938855, 16.323854], [3.509229, 5.497209, 17.054519], [5.268718, -0.778158, 17.847412], [1.752648, 1.586314, 0.836784], [3.509884, 3.134379, 1.549313], [3.509103, 0.829075, 2.381028], [1.753893, 2.400171, 3.233402], [3.509761, 3.96221, 3.754529], [1.91073, 5.571094, 13.076502], [1.908056, 3.041868, 11.901212], [3.50907, 4.712611, 11.264454], [3.510443, 2.289015, 10.395834], [1.789727, 3.920637, 9.622357], [1.741742, 1.563105, 8.879134], [3.510516, 3.124808, 8.144928], [1.763315, 4.745927, 7.306147], [1.750469, 2.38525, 6.455312], [3.511237, 3.934173, 5.925155], [3.510129, 1.550834, 4.846679], [3.510388, 7.091176, 14.113788], [5.296494, 0.757796, 14.627211], [3.509343, 2.314673, 15.473594], [3.509848, 0.019239, 16.324826], [5.27124, 1.563239, 17.024307], [-0.004498, 3.143224, 17.838628], [3.50899, 5.515108, 0.844729], [5.265274, 7.068413, 1.562939], [5.269628, 4.756549, 2.374522], [3.509791, 6.329937, 3.24762], [5.269203, 0.032713, 3.765259], [3.510582, 1.529124, 12.986493], [3.510365, 7.070114, 11.893259], [5.237941, 0.755495, 11.302517], [5.238013, 6.306064, 10.452561], [3.510464, -0.011267, 9.626139], [3.510818, 5.497573, 8.872079], [5.263539, 7.044611, 8.143598], [3.510689, 0.819203, 7.311857], [3.510445, 6.314571, 6.431542], [5.27114, 0.01694, 5.936772], [5.276862, 5.477828, 4.844514], [5.254084, 3.140425, 14.08376], [-0.003708, 4.695299, 14.674034], [5.264542, 6.265803, 15.517499], [5.272096, 3.938459, 16.322074], [-0.003543, 5.494399, 17.037468], [1.750522, -0.777917, 17.8471], [5.26653, 1.589116, 0.842666], [-0.004516, 3.137177, 1.553005], [-0.0033, 0.830728, 2.379671], [5.265511, 2.401257, 3.23644], [-0.003858, 3.954735, 3.768776], [5.108735, 5.569876, 13.077004], [5.11305, 3.043184, 11.900771], [-0.003419, 4.665663, 11.565644], [-0.003419, 2.246108, 10.50836], [5.231474, 3.920889, 9.622188], [5.279532, 1.56352, 8.879083], [-0.002961, 3.122849, 8.179476], [5.258501, 4.74569, 7.306337], [5.270326, 2.385159, 6.455033], [-0.002635, 3.937497, 5.949513], [-0.002582, 1.556139, 4.845669], [-0.00451, 7.014304, 14.083329], [1.7227, 0.757307, 14.625364], [-0.003842, 2.336854, 15.475727], [-0.004228, 0.014883, 16.300574], [1.748072, 1.562747, 17.022821], [3.509897, 3.141349, 17.832103], [-0.003603, 5.515953, 0.840249], [1.753938, 7.065084, 1.559863], [1.749973, 4.756355, 2.377331], [-0.004159, 6.327295, 3.231698], [1.750561, 0.03117, 3.764452], [-0.004121, 1.615609, 12.98237], [-0.002389, 7.236343, 11.908876], [1.782358, 0.755314, 11.302197], [1.782788, 6.306319, 10.451547], [-0.00337, 0.009837, 9.610923], [-0.002905, 5.508236, 8.827113], [1.75772, 7.04482, 8.14283], [-0.002951, 0.820654, 7.310067], [-0.003354, 6.311229, 6.470994], [1.751152, 0.016985, 5.936166], [1.744493, 5.478276, 4.845403]]}, "relaxed_by_dft_angstrom": {"symbols": ["Co", "Co", "Co", "Co", "Co", "Co", "Co", "Co", "Co", "Co", "Co", "Co", "Co", "Co", "Co", "Co", "Co", "Co", "Co", "Co", "Co", "Co", "Co", "Co", "Co", "Co", "Co", "Co", "Co", "Co", "Co", "Co", "Co", "Co", "Co", "Co", "Co", "Co", "Co", "Co", "Co", "Co", "Co", "Co", "Co", "Co", "Co", "Co", "Co", "Co", "Co", "Co", "Co", "Co", "Co", "Co", "Co", "Sn", "Co", "Co", "Co", "Co", "Co", "Co", "Co", "Co", "Co", "Co", "Co", "Co", "Co", "Co", "Co", "Co", "Co", "Co", "Co", "Co", "Co", "Co", "Co", "Co", "Co", "Co", "Co", "Co", "Co", "Co"], "cell": [[7.0276, 0.0, 0.0], [0.0, 7.857096, 0.0], [-1.7569, -0.78571, 17.805987]], "positions": [[1.74642, 3.165527, 14.08152], [3.510201, 4.694426, 14.728604], [1.756863, 6.281809, 15.507858], [1.748142, 3.951063, 16.32586], [3.509821, 5.504671, 17.05144], [5.26748, -0.769181, 17.849447], [1.753023, 1.595607, 0.838031], [3.509598, 3.141729, 1.547826], [3.508616, 0.836361, 2.384771], [1.7552, 2.404556, 3.239895], [3.509732, 3.963407, 3.752632], [1.929503, 5.59226, 13.073272], [1.969444, 3.043466, 11.900878], [3.509717, 4.721799, 11.25407], [3.51002, 2.254876, 10.360434], [1.776475, 3.903997, 9.617415], [1.741023, 1.538972, 8.874752], [3.510535, 3.116406, 8.131944], [1.762747, 4.739932, 7.29561], [1.752722, 2.377329, 6.458057], [3.510121, 3.935397, 5.920016], [3.508942, 1.542291, 4.842978], [3.510621, 7.111585, 14.123714], [5.299834, 0.779704, 14.62663], [3.509965, 2.335993, 15.459656], [3.510299, 0.036748, 16.330983], [5.266807, 1.57275, 17.026912], [-0.003904, 3.154441, 17.843232], [3.508984, 5.525401, 0.845968], [5.26612, 7.073696, 1.561625], [5.269155, 4.762665, 2.379375], [3.510728, 6.335738, 3.25299], [5.269926, 0.036572, 3.763179], [3.510593, 1.508797, 13.007049], [3.51017, 7.073929, 11.888706], [5.232795, 0.746681, 11.294862], [5.253434, 6.270362, 10.456359], [3.51017, -0.038279, 9.616669], [3.510167, 5.477475, 8.864299], [5.25925, 7.031971, 8.138803], [3.510408, 0.808727, 7.309361], [3.510404, 6.310585, 6.429247], [5.276952, 0.007713, 5.934143], [5.280786, 5.47484, 4.842631], [5.273851, 3.165306, 14.081072], [-0.003628, 4.712119, 14.69333], [5.263397, 6.281495, 15.508015], [5.272051, 3.950698, 16.324665], [-0.003552, 5.50617, 17.04109], [1.75272, -0.769348, 17.849271], [5.267202, 1.597546, 0.8479], [-0.003454, 3.143444, 1.551562], [-0.002281, 0.837925, 2.384947], [5.264632, 2.405445, 3.242082], [-0.003726, 3.956742, 3.764361], [5.090184, 5.591513, 13.073006], [5.050678, 3.043992, 11.900315], [-0.00343, 4.602897, 11.641608], [-0.003637, 2.24129, 10.503302], [5.243776, 3.904138, 9.617443], [5.27937, 1.539036, 8.874299], [-0.003698, 3.111999, 8.168567], [5.258108, 4.739865, 7.295276], [5.268396, 2.376976, 6.455955], [-0.002982, 3.932972, 5.945213], [-0.002205, 1.561368, 4.845175], [-0.004172, 7.040832, 14.082919], [1.720239, 0.779341, 14.624868], [-0.003627, 2.349267, 15.490073], [-0.003764, 0.022583, 16.310312], [1.753491, 1.571863, 17.025004], [3.510173, 3.14868, 17.832584], [-0.002824, 5.525751, 0.842286], [1.753976, 7.072766, 1.559222], [1.750827, 4.764506, 2.383381], [-0.004465, 6.333938, 3.238834], [1.750191, 0.033303, 3.763346], [-0.004672, 1.6343, 12.966035], [-0.004271, 7.199177, 11.903946], [1.78724, 0.74647, 11.29595], [1.766826, 6.270805, 10.456419], [-0.003649, -0.009421, 9.613054], [-0.003497, 5.485623, 8.849816], [1.7613, 7.031964, 8.138722], [-0.00352, 0.809097, 7.309969], [-0.003218, 6.302974, 6.471889], [1.743687, 0.008165, 5.93454], [1.739823, 5.475067, 4.842864]]}}, {"cell": "clean Σ5(310) tilt boundary", "dft_version": "0.2.0", "k_mesh": [5, 4, 2], "energy_eV": -492618.604804432, "stress_GPa": [[0.0488, 0.0481, -0.0132], [0.0481, 1.1617, 0.0395], [-0.0132, 0.0395, 0.5342]], "total_site_moment_bohr_magnetons": 187.54, "start_made_by": "relaxation in the learned potential PET-OMat", "start_angstrom": {"symbols": ["Co", "Co", "Co", "Co", "Co", "Co", "Co", "Co", "Co", "Co", "Co", "Co", "Co", "Co", "Co", "Co", "Co", "Co", "Co", "Co", "Co", "Co", "Co", "Co", "Co", "Co", "Co", "Co", "Co", "Co", "Co", "Co", "Co", "Co", "Co", "Co", "Co", "Co", "Co", "Co", "Co", "Co", "Co", "Co", "Co", "Co", "Co", "Co", "Co", "Co", "Co", "Co", "Co", "Co", "Co", "Co", "Co", "Co", "Co", "Co", "Co", "Co", "Co", "Co", "Co", "Co", "Co", "Co", "Co", "Co", "Co", "Co", "Co", "Co", "Co", "Co", "Co", "Co", "Co", "Co", "Co", "Co", "Co", "Co", "Co", "Co", "Co", "Co", "Co", "Co", "Co", "Co", "Co", "Co", "Co", "Co"], "cell": [[3.5138, 5.555806, 0.0], [-7.0276, 5.555806, 0.0], [0.0, 1.111161, 18.178242]], "positions": [[-2.636704, 10.810594, 14.196378], [-0.879789, 6.961, 14.578898], [-2.636742, 8.63243, 15.111154], [-4.393464, 4.709042, 15.663759], [-6.150515, 6.427801, 16.287619], [-0.879741, 8.071929, 16.793511], [-2.636578, 9.732866, 17.362056], [-4.393451, 5.840292, 17.896879], [-2.637217, 6.413641, 0.308053], [-0.88029, 8.076872, 0.842876], [-2.637127, 9.737809, 1.411421], [-0.880153, 5.826131, 1.917313], [-2.637203, 7.544891, 2.541173], [-0.880126, 9.177308, 3.093778], [-6.150879, 5.292933, 3.626034], [-0.880163, 6.999144, 4.008554], [-2.636998, 7.456499, 13.091003], [-0.879883, 9.191153, 13.092301], [-2.636728, 10.813626, 11.986656], [-0.880039, 6.962441, 11.600728], [-2.63668, 8.631593, 11.071899], [-4.393859, 4.705992, 10.527777], [-2.637061, 6.431985, 9.886999], [-0.880114, 8.075699, 9.394376], [-2.636754, 9.734039, 8.810556], [-4.393606, 5.821948, 8.317933], [-2.636809, 7.547941, 7.677155], [-0.880188, 9.178145, 7.133033], [-6.150629, 5.291491, 6.604204], [-0.88014, 6.996112, 6.218275], [-2.636985, 8.618585, 5.112631], [-4.39367, 4.797433, 5.113929], [0.877096, 5.254789, 14.196378], [-4.393589, 6.961, 14.578898], [0.877058, 3.076624, 15.111154], [-4.393464, 10.264847, 15.663759], [0.877085, 6.427801, 16.287619], [-4.393541, 8.071929, 16.793511], [0.877222, 4.177061, 17.362056], [2.634149, 5.840292, 17.896879], [-6.151017, 6.413641, 0.308053], [-4.39409, 8.076872, 0.842876], [0.876673, 4.182003, 1.411421], [-4.393953, 5.826131, 1.917313], [0.876597, 1.989085, 2.541173], [-4.393926, 9.177308, 3.093778], [0.876721, 5.292933, 3.626034], [-4.393963, 6.999144, 4.008554], [-6.150798, 7.456499, 13.091003], [-4.393683, 9.191153, 13.092301], [0.877072, 5.257821, 11.986656], [-4.393839, 6.962441, 11.600728], [0.87712, 3.075787, 11.071899], [-4.393859, 10.261798, 10.527777], [-6.150861, 6.431985, 9.886999], [-4.393914, 8.075699, 9.394376], [0.877046, 4.178233, 8.810556], [2.633994, 5.821948, 8.317933], [0.876991, 1.992135, 7.677155], [-4.393988, 9.178145, 7.133033], [0.876971, 5.291491, 6.604204], [-4.39394, 6.996112, 6.218275], [0.876815, 3.062779, 5.112631], [2.63393, 4.797433, 5.113929], [-2.636704, 5.254789, 14.196378], [2.634011, 6.961, 14.578898], [-2.636742, 3.076624, 15.111154], [-0.879664, 4.709042, 15.663759], [-2.636715, 6.427801, 16.287619], [-0.879741, 2.516124, 16.793511], [-2.636578, 4.177061, 17.362056], [-0.879651, 5.840292, 17.896879], [0.876583, 6.413641, 0.308053], [-0.88029, 2.521066, 0.842876], [-2.637127, 4.182003, 1.411421], [2.633647, 5.826131, 1.917313], [0.876597, 7.544891, 2.541173], [-0.880126, 3.621503, 3.093778], [-2.637079, 5.292933, 3.626034], [-0.880163, 1.443338, 4.008554], [0.876802, 7.456499, 13.091003], [-0.879883, 3.635347, 13.092301], [-2.636728, 5.257821, 11.986656], [2.633761, 6.962441, 11.600728], [-2.63668, 3.075787, 11.071899], [-0.880059, 4.705992, 10.527777], [0.876739, 6.431985, 9.886999], [-0.880114, 2.519893, 9.394376], [-2.636754, 4.178233, 8.810556], [-0.879806, 5.821948, 8.317933], [0.876991, 7.547941, 7.677155], [-0.880188, 3.62234, 7.133033], [-2.636829, 5.291491, 6.604204], [-0.88014, 1.440306, 6.218275], [-2.636985, 3.062779, 5.112631], [-0.87987, 4.797433, 5.113929]]}, "relaxed_by_dft_angstrom": {"symbols": ["Co", "Co", "Co", "Co", "Co", "Co", "Co", "Co", "Co", "Co", "Co", "Co", "Co", "Co", "Co", "Co", "Co", "Co", "Co", "Co", "Co", "Co", "Co", "Co", "Co", "Co", "Co", "Co", "Co", "Co", "Co", "Co", "Co", "Co", "Co", "Co", "Co", "Co", "Co", "Co", "Co", "Co", "Co", "Co", "Co", "Co", "Co", "Co", "Co", "Co", "Co", "Co", "Co", "Co", "Co", "Co", "Co", "Co", "Co", "Co", "Co", "Co", "Co", "Co", "Co", "Co", "Co", "Co", "Co", "Co", "Co", "Co", "Co", "Co", "Co", "Co", "Co", "Co", "Co", "Co", "Co", "Co", "Co", "Co", "Co", "Co", "Co", "Co", "Co", "Co", "Co", "Co", "Co", "Co", "Co", "Co"], "cell": [[3.5138, 5.555806, 0.0], [-7.0276, 5.555806, 0.0], [0.0, 1.111161, 18.178242]], "positions": [[-2.636446, 10.809522, 14.195969], [-0.879503, 6.940236, 14.581838], [-2.636291, 8.62345, 15.123669], [-4.393398, 4.700156, 15.673595], [-6.150312, 6.422511, 16.290955], [-0.879608, 8.066246, 16.784538], [-2.636683, 9.733011, 17.356532], [-4.393758, 5.841734, 17.901857], [-2.63691, 6.412199, 0.303075], [-0.880185, 8.076727, 0.8484], [-2.63726, 9.743492, 1.420394], [-0.880355, 5.831422, 1.913977], [-2.63727, 7.553777, 2.531337], [-0.880577, 9.186288, 3.081263], [-6.151165, 5.313697, 3.623094], [-0.880422, 7.000217, 4.008963], [-2.636435, 7.434305, 13.09108], [-0.879287, 9.23445, 13.08801], [-2.636367, 10.818494, 11.985196], [-0.879501, 6.948737, 11.59576], [-2.636293, 8.628003, 11.05985], [-4.393476, 4.69969, 10.51775], [-2.636699, 6.430099, 9.886192], [-0.87992, 8.073597, 9.393431], [-2.636948, 9.736141, 8.811501], [-4.393969, 5.823833, 8.31874], [-2.637192, 7.554242, 7.687182], [-0.880575, 9.181736, 7.145081], [-6.151167, 5.305195, 6.609172], [-0.8805, 6.991244, 6.219736], [-2.637581, 8.575288, 5.116922], [-4.394232, 4.819628, 5.113852], [0.877354, 5.253716, 14.195969], [-4.393303, 6.940236, 14.581838], [0.877509, 3.067644, 15.123669], [-4.393398, 10.255962, 15.673595], [0.877288, 6.422511, 16.290955], [-4.393408, 8.066246, 16.784538], [0.877117, 4.177205, 17.356532], [2.633842, 5.841734, 17.901857], [-6.15071, 6.412199, 0.303075], [-4.393985, 8.076727, 0.8484], [0.87654, 4.187686, 1.420394], [-4.394155, 5.831422, 1.913977], [0.87653, 1.997971, 2.531337], [-4.394377, 9.186288, 3.081263], [0.876435, 5.313697, 3.623094], [-4.394222, 7.000217, 4.008963], [-6.150235, 7.434305, 13.09108], [-4.393087, 9.23445, 13.08801], [0.877433, 5.262688, 11.985196], [-4.393301, 6.948737, 11.59576], [0.877507, 3.072197, 11.05985], [-4.393476, 10.255496, 10.51775], [-6.150499, 6.430099, 9.886192], [-4.39372, 8.073597, 9.393431], [0.876852, 4.180335, 8.811501], [2.633631, 5.823833, 8.31874], [0.876608, 1.998436, 7.687182], [-4.394375, 9.181736, 7.145081], [0.876433, 5.305195, 6.609172], [-4.3943, 6.991244, 6.219736], [0.876219, 3.019482, 5.116922], [2.633368, 4.819628, 5.113852], [-2.636446, 5.253716, 14.195969], [2.634297, 6.940236, 14.581838], [-2.636291, 3.067644, 15.123669], [-0.879598, 4.700156, 15.673595], [-2.636512, 6.422511, 16.290955], [-0.879608, 2.51044, 16.784538], [-2.636683, 4.177205, 17.356532], [-0.879958, 5.841734, 17.901857], [0.87689, 6.412199, 0.303075], [-0.880185, 2.520921, 0.8484], [-2.63726, 4.187686, 1.420394], [2.633445, 5.831422, 1.913977], [0.87653, 7.553777, 2.531337], [-0.880577, 3.630482, 3.081263], [-2.637365, 5.313697, 3.623094], [-0.880422, 1.444411, 4.008963], [0.877365, 7.434305, 13.09108], [-0.879287, 3.678644, 13.08801], [-2.636367, 5.262688, 11.985196], [2.634299, 6.948737, 11.59576], [-2.636293, 3.072197, 11.05985], [-0.879676, 4.69969, 10.51775], [0.877101, 6.430099, 9.886192], [-0.87992, 2.517791, 9.393431], [-2.636948, 4.180335, 8.811501], [-0.880169, 5.823833, 8.31874], [0.876608, 7.554242, 7.687182], [-0.880575, 3.62593, 7.145081], [-2.637367, 5.305195, 6.609172], [-0.8805, 1.435438, 6.219736], [-2.637581, 3.019482, 5.116922], [-0.880432, 4.819628, 5.113852]]}}, {"cell": "Σ5(310) tilt boundary with one Sn", "site": "in place of one Co, 0.1 Å from site 2, 14 neighbours at 2.64–2.84 Å and the next at 3.53", "energy_from_the_grain_eV": -1.062, "dft_version": "0.2.0", "k_mesh": [5, 4, 2], "energy_eV": -493525.55112743384, "stress_GPa": [[-1.4609, 0.062, -0.0227], [0.062, -0.5166, -0.0147], [-0.0227, -0.0147, -0.9684]], "total_site_moment_bohr_magnetons": 184.69, "start_made_by": "relaxation in the learned potential PET-OMat", "start_angstrom": {"symbols": ["Co", "Co", "Co", "Co", "Co", "Co", "Co", "Co", "Co", "Co", "Co", "Co", "Co", "Co", "Co", "Co", "Co", "Co", "Co", "Co", "Co", "Co", "Co", "Co", "Co", "Co", "Co", "Co", "Co", "Co", "Co", "Co", "Co", "Co", "Co", "Co", "Co", "Co", "Co", "Co", "Co", "Co", "Co", "Co", "Co", "Co", "Co", "Co", "Co", "Co", "Co", "Co", "Co", "Co", "Co", "Co", "Co", "Co", "Co", "Co", "Co", "Co", "Co", "Co", "Co", "Co", "Co", "Co", "Co", "Co", "Co", "Co", "Co", "Co", "Co", "Co", "Co", "Co", "Co", "Co", "Co", "Sn", "Co", "Co", "Co", "Co", "Co", "Co", "Co", "Co", "Co", "Co", "Co", "Co", "Co", "Co"], "cell": [[3.5138, 5.555806, 0.0], [-7.0276, 5.555806, 0.0], [0.0, 1.111161, 18.178242]], "positions": [[-2.617112, 10.790431, 14.207087], [-0.895605, 6.922918, 14.603757], [-2.632323, 8.613069, 15.149048], [-4.412585, 4.701131, 15.730681], [-6.142408, 6.41877, 16.321004], [-0.880456, 8.059202, 16.805845], [-2.636749, 9.727258, 17.393188], [-4.396012, 5.844192, 17.935457], [-2.635793, 6.411525, 0.332912], [-0.879834, 8.076986, 0.86897], [-2.636772, 9.749072, 1.44032], [-0.878227, 5.837054, 1.93059], [-2.636231, 7.562964, 2.545232], [-0.878989, 9.193956, 3.091194], [-6.151145, 5.323878, 3.633803], [-0.878418, 7.009308, 4.011669], [-2.646755, 7.448177, 13.09542], [-0.881864, 9.206727, 13.092142], [-2.617241, 10.799346, 11.985294], [-0.895091, 6.933457, 11.582218], [-2.631901, 8.618373, 11.04351], [-4.41255, 4.701832, 10.472177], [-2.642844, 6.432243, 9.856747], [-0.881189, 8.068705, 9.381485], [-2.635829, 9.734133, 8.784825], [-4.395516, 5.828004, 8.293983], [-2.634948, 7.558048, 7.664736], [-0.87844, 9.184702, 7.132789], [-6.152123, 5.314129, 6.596176], [-0.873476, 6.997684, 6.214035], [-2.636539, 8.58314, 5.11521], [-4.393459, 4.829059, 5.113375], [0.949549, 5.280934, 14.226578], [-4.392093, 6.948003, 14.622415], [0.929576, 3.066913, 15.177312], [-4.363204, 10.26213, 15.717502], [0.879322, 6.42136, 16.324235], [-4.39393, 8.066393, 16.815847], [0.883085, 4.181312, 17.382343], [2.638518, 5.848959, 17.927309], [-6.151997, 6.417148, 0.323134], [-4.39361, 8.081135, 0.871195], [0.877972, 4.193416, 1.436784], [-4.394474, 5.837709, 1.931531], [0.876364, 2.006777, 2.544023], [-4.393819, 9.194058, 3.0917], [0.876431, 5.32313, 3.631074], [-4.393435, 7.009973, 4.011831], [-6.123669, 7.376039, 13.094724], [-4.392273, 9.224115, 13.091861], [0.948993, 5.289753, 11.965464], [-4.39189, 6.95806, 11.562882], [0.927745, 3.072876, 11.014891], [-4.363042, 10.262208, 10.484908], [-6.142215, 6.428077, 9.866602], [-4.393084, 8.076285, 9.371018], [0.882949, 4.187758, 8.796267], [2.638883, 5.833069, 8.30374], [0.874927, 2.006967, 7.678147], [-4.393627, 9.188607, 7.132112], [0.877703, 5.313527, 6.601069], [-4.396668, 7.001519, 6.213966], [0.87717, 3.026928, 5.115036], [2.63205, 4.830307, 5.112391], [-2.723035, 5.290979, 14.22173], [2.652163, 6.900314, 14.638082], [-2.689985, 3.056674, 15.172625], [-0.886298, 4.740627, 15.743628], [-2.643373, 6.422586, 16.330499], [-0.87597, 2.518803, 16.794683], [-2.640639, 4.177012, 17.385423], [-0.879995, 5.840176, 17.925384], [0.879976, 6.415243, 0.322766], [-0.878898, 2.522969, 0.863926], [-2.636007, 4.191366, 1.438617], [2.634341, 5.837075, 1.930278], [0.878037, 7.561511, 2.542917], [-0.879277, 3.638141, 3.088826], [-2.635994, 5.323428, 3.632608], [-0.879899, 1.454666, 4.012456], [0.858355, 7.391402, 13.095132], [-0.881105, 3.799148, 13.093759], [-2.720603, 5.299916, 11.969157], [2.651419, 6.910767, 11.54688], [-2.688084, 3.062757, 11.019425], [-0.885961, 4.740318, 10.460455], [0.878522, 6.430322, 9.864079], [-0.876311, 2.528426, 9.392341], [-2.640266, 4.184267, 8.792572], [-0.880386, 5.824695, 8.30363], [0.880043, 7.560985, 7.679167], [-0.878986, 3.631588, 7.138953], [-2.636067, 5.313054, 6.596412], [-0.879938, 1.44465, 6.215702], [-2.63621, 3.027364, 5.11458], [-0.878384, 4.826663, 5.114053]]}, "relaxed_by_dft_angstrom": {"symbols": ["Co", "Co", "Co", "Co", "Co", "Co", "Co", "Co", "Co", "Co", "Co", "Co", "Co", "Co", "Co", "Co", "Co", "Co", "Co", "Co", "Co", "Co", "Co", "Co", "Co", "Co", "Co", "Co", "Co", "Co", "Co", "Co", "Co", "Co", "Co", "Co", "Co", "Co", "Co", "Co", "Co", "Co", "Co", "Co", "Co", "Co", "Co", "Co", "Co", "Co", "Co", "Co", "Co", "Co", "Co", "Co", "Co", "Co", "Co", "Co", "Co", "Co", "Co", "Co", "Co", "Co", "Co", "Co", "Co", "Co", "Co", "Co", "Co", "Co", "Co", "Co", "Co", "Co", "Co", "Co", "Co", "Sn", "Co", "Co", "Co", "Co", "Co", "Co", "Co", "Co", "Co", "Co", "Co", "Co", "Co", "Co"], "cell": [[3.5138, 5.555806, 0.0], [-7.0276, 5.555806, 0.0], [0.0, 1.111161, 18.178242]], "positions": [[-2.607663, 10.790734, 14.213994], [-0.905698, 6.932176, 14.60855], [-2.631809, 8.617881, 15.151274], [-4.409731, 4.695273, 15.729136], [-6.140661, 6.420231, 16.322325], [-0.88381, 8.057853, 16.812829], [-2.634657, 9.728672, 17.398567], [-4.39461, 5.84493, 17.935047], [-2.635625, 6.411496, 0.33269], [-0.878736, 8.077235, 0.872035], [-2.637353, 9.749564, 1.442223], [-0.877767, 5.835708, 1.928978], [-2.635584, 7.561651, 2.547761], [-0.881007, 9.193636, 3.094365], [-6.151909, 5.323976, 3.633947], [-0.878365, 7.00862, 4.01225], [-2.66399, 7.461689, 13.0959], [-0.893604, 9.214201, 13.091896], [-2.606906, 10.797558, 11.977094], [-0.906004, 6.938419, 11.580326], [-2.63154, 8.620569, 11.040777], [-4.41048, 4.693251, 10.469889], [-2.641909, 6.426696, 9.855872], [-0.883361, 8.066061, 9.3746], [-2.634021, 9.73332, 8.777835], [-4.394262, 5.829495, 8.293092], [-2.633421, 7.555322, 7.662831], [-0.876714, 9.187353, 7.128506], [-6.153043, 5.312601, 6.597671], [-0.870884, 7.001928, 6.215452], [-2.636388, 8.584291, 5.112838], [-4.394068, 4.835249, 5.112318], [0.957865, 5.273139, 14.226396], [-4.384936, 6.964381, 14.639043], [0.927329, 3.071747, 15.173433], [-4.361313, 10.267502, 15.713005], [0.877687, 6.418878, 16.314549], [-4.389341, 8.073227, 16.827721], [0.883708, 4.183157, 17.381768], [2.638462, 5.849927, 17.923734], [-6.151674, 6.418112, 0.323322], [-4.394102, 8.082374, 0.87495], [0.878015, 4.191743, 1.437463], [-4.394774, 5.837636, 1.932377], [0.875907, 2.006777, 2.547668], [-4.392971, 9.193637, 3.095056], [0.877321, 5.319651, 3.62852], [-4.393094, 7.011321, 4.012083], [-6.081782, 7.353988, 13.094797], [-4.376777, 9.251993, 13.092295], [0.956076, 5.278449, 11.963526], [-4.384186, 6.971055, 11.548599], [0.926812, 3.074, 11.016796], [-4.360002, 10.265371, 10.487853], [-6.140731, 6.426733, 9.865338], [-4.390255, 8.080657, 9.359986], [0.881888, 4.187734, 8.796467], [2.637562, 5.83291, 8.307374], [0.872793, 2.005643, 7.678338], [-4.396346, 9.189664, 7.129125], [0.877914, 5.310131, 6.603481], [-4.398866, 7.004892, 6.215372], [0.874984, 3.026885, 5.114152], [2.630974, 4.832884, 5.11232], [-2.735676, 5.290849, 14.217751], [2.653772, 6.928563, 14.619198], [-2.68638, 3.058169, 15.167655], [-0.888052, 4.73453, 15.726874], [-2.64302, 6.418201, 16.329907], [-0.876596, 2.516717, 16.803517], [-2.641572, 4.176054, 17.386742], [-0.880333, 5.838198, 17.924081], [0.879006, 6.41212, 0.319904], [-0.878751, 2.523201, 0.864486], [-2.636153, 4.190182, 1.440082], [2.633677, 5.837023, 1.9292], [0.877878, 7.560978, 2.545162], [-0.879379, 3.637535, 3.092822], [-2.635299, 5.320945, 3.6305], [-0.881689, 1.454104, 4.012697], [0.826174, 7.368364, 13.095307], [-0.882614, 3.748138, 13.09482], [-2.734696, 5.297257, 11.971142], [2.653519, 6.932175, 11.570029], [-2.686934, 3.060715, 11.021989], [-0.889621, 4.733283, 10.47145], [0.876111, 6.424736, 9.872978], [-0.877529, 2.523028, 9.38536], [-2.641463, 4.183144, 8.78942], [-0.880453, 5.82209, 8.303139], [0.879018, 7.557501, 7.683076], [-0.880568, 3.631903, 7.138242], [-2.634516, 5.313143, 6.594673], [-0.883314, 1.445847, 6.216957], [-2.635943, 3.029487, 5.112689], [-0.876198, 4.83079, 5.113892]]}}, {"cell": "clean Σ5(100) twist boundary", "dft_version": "0.2.0", "k_mesh": [4, 4, 2], "energy_eV": -513145.8008726877, "stress_GPa": [[2.1205, -0.0032, 0.052], [-0.0032, 2.1253, -0.1039], [0.052, -0.1039, 0.7762]], "total_site_moment_bohr_magnetons": 195.7, "start_made_by": "relaxation in the learned potential PET-OMat", "start_angstrom": {"symbols": ["Co", "Co", "Co", "Co", "Co", "Co", "Co", "Co", "Co", "Co", "Co", "Co", "Co", "Co", "Co", "Co", "Co", "Co", "Co", "Co", "Co", "Co", "Co", "Co", "Co", "Co", "Co", "Co", "Co", "Co", "Co", "Co", "Co", "Co", "Co", "Co", "Co", "Co", "Co", "Co", "Co", "Co", "Co", "Co", "Co", "Co", "Co", "Co", "Co", "Co", "Co", "Co", "Co", "Co", "Co", "Co", "Co", "Co", "Co", "Co", "Co", "Co", "Co", "Co", "Co", "Co", "Co", "Co", "Co", "Co", "Co", "Co", "Co", "Co", "Co", "Co", "Co", "Co", "Co", "Co", "Co", "Co", "Co", "Co", "Co", "Co", "Co", "Co", "Co", "Co", "Co", "Co", "Co", "Co", "Co", "Co", "Co", "Co", "Co", "Co"], "cell": [[7.453895, -2.484632, 0.0], [2.484632, 7.453895, 0.0], [0.041411, -0.082821, 18.012229]], "positions": [[7.555285, 2.411191, 14.566749], [2.457577, 2.412761, 14.564645], [2.53662, 4.83325, 14.547994], [4.999454, 2.428413, 14.39701], [7.508661, -0.006897, 14.579157], [8.761604, 3.664341, 16.238944], [3.777966, 3.635213, 16.248772], [6.243269, 1.19243, 16.242713], [1.264661, 1.160509, 16.253542], [1.291151, 3.660859, 16.351185], [2.486001, 7.464932, 0.010518], [7.440442, 0.000803, 0.009139], [7.444361, 2.511895, 0.010707], [2.500426, 2.479785, 0.010321], [2.503322, 4.995065, 0.011922], [1.223394, 1.243916, 1.786878], [1.245772, 3.738006, 1.681547], [8.720062, 3.747938, 1.788441], [3.739682, 3.717143, 1.787354], [6.204811, 1.275381, 1.787699], [2.422438, 2.496818, 3.469056], [2.486878, 4.914631, 3.468794], [2.488417, 7.46432, 3.637353], [7.458682, 0.075435, 3.467399], [7.521989, 2.493816, 3.467871], [2.769241, 5.7717, 12.472725], [7.165768, -0.792041, 12.474829], [6.664953, 2.788164, 12.49148], [8.703415, 1.23207, 12.642464], [3.291428, 2.215989, 12.460317], [6.980185, 1.015601, 10.80053], [1.482067, 2.015431, 10.790702], [8.460918, 2.968712, 10.796761], [2.963584, 3.974241, 10.785932], [7.464391, -2.47404, 10.688289], [8.698516, 1.25148, 9.016727], [3.215246, 2.239615, 9.018106], [2.741839, 5.705359, 9.016538], [7.203685, -0.715155, 9.016925], [6.733015, 2.747258, 9.015323], [2.964139, 3.974005, 7.240367], [4.972838, 2.495453, 7.345698], [6.980726, 1.01503, 7.238804], [1.48323, 2.018467, 7.239891], [8.462793, 2.970995, 7.239546], [7.170519, -0.787765, 5.558189], [6.658802, 2.782363, 5.558451], [8.699477, 1.253781, 5.389892], [3.285895, 2.209428, 5.559846], [2.773953, 5.778308, 5.559375], [2.586021, -0.073441, 14.566749], [7.426841, 4.897393, 14.564645], [5.021252, -0.136013, 14.547994], [2.514822, 7.397676, 14.39701], [5.024029, 4.962367, 14.579157], [3.792341, 1.17971, 16.238944], [6.262598, -1.33405, 16.248772], [3.758637, 6.161694, 16.242713], [6.233924, 3.645141, 16.253542], [6.260415, 6.145491, 16.351185], [4.970633, 2.495669, 0.010518], [4.95581, 4.970066, 0.009139], [2.475097, 0.027263, 0.010707], [7.469689, 4.964416, 0.010321], [4.987954, 0.025801, 0.011922], [6.192657, 3.728548, 1.786878], [6.215035, 6.222638, 1.681547], [3.750799, 1.263307, 1.788441], [6.224313, -1.25212, 1.787354], [3.720179, 6.244645, 1.787699], [7.391701, 4.98145, 3.469056], [4.97151, -0.054632, 3.468794], [4.973049, 2.495057, 3.637353], [4.97405, 5.044698, 3.467399], [2.552725, 0.009185, 3.467871], [5.253872, 0.802436, 12.472725], [4.681136, 4.177223, 12.474829], [1.69569, 0.303532, 12.49148], [3.734152, -1.252562, 12.642464], [8.260691, 4.700621, 12.460317], [4.495553, 5.984865, 10.80053], [6.451331, 4.500063, 10.790702], [3.491655, 0.48408, 10.796761], [5.448216, -0.995022, 10.785932], [4.979759, 2.495223, 10.688289], [3.729253, -1.233151, 9.016727], [8.184509, 4.724247, 9.018106], [5.226471, 0.736095, 9.016538], [4.719053, 4.254109, 9.016925], [1.763752, 0.262626, 9.015323], [5.448771, -0.995259, 7.240367], [7.45747, -2.473811, 7.345698], [4.496095, 5.984294, 7.238804], [6.452494, 4.503098, 7.239891], [3.49353, 0.486364, 7.239546], [4.685887, 4.181498, 5.558189], [1.689539, 0.297731, 5.558451], [3.730213, -1.230851, 5.389892], [8.255159, 4.69406, 5.559846], [5.258585, 0.809045, 5.559375]]}, "relaxed_by_dft_angstrom": {"symbols": ["Co", "Co", "Co", "Co", "Co", "Co", "Co", "Co", "Co", "Co", "Co", "Co", "Co", "Co", "Co", "Co", "Co", "Co", "Co", "Co", "Co", "Co", "Co", "Co", "Co", "Co", "Co", "Co", "Co", "Co", "Co", "Co", "Co", "Co", "Co", "Co", "Co", "Co", "Co", "Co", "Co", "Co", "Co", "Co", "Co", "Co", "Co", "Co", "Co", "Co", "Co", "Co", "Co", "Co", "Co", "Co", "Co", "Co", "Co", "Co", "Co", "Co", "Co", "Co", "Co", "Co", "Co", "Co", "Co", "Co", "Co", "Co", "Co", "Co", "Co", "Co", "Co", "Co", "Co", "Co", "Co", "Co", "Co", "Co", "Co", "Co", "Co", "Co", "Co", "Co", "Co", "Co", "Co", "Co", "Co", "Co", "Co", "Co", "Co", "Co"], "cell": [[7.453895, -2.484632, 0.0], [2.484632, 7.453895, 0.0], [0.041411, -0.082821, 18.012229]], "positions": [[7.574829, 2.418711, 14.557733], [2.432145, 2.408647, 14.555177], [2.541164, 4.8124, 14.54188], [4.997622, 2.438359, 14.390403], [7.501468, 0.018266, 14.568661], [8.760157, 3.667073, 16.238679], [3.775393, 3.638, 16.252567], [6.242209, 1.196888, 16.241998], [1.262055, 1.164891, 16.256473], [1.288668, 3.663792, 16.35432], [2.48478, 7.466717, 0.010639], [7.432556, 0.006865, 0.010212], [7.447611, 2.520779, 0.010316], [2.496038, 2.474037, 0.010935], [2.510206, 4.99364, 0.011153], [1.222444, 1.245851, 1.785334], [1.245297, 3.739597, 1.678866], [8.720533, 3.748169, 1.787261], [3.738557, 3.717602, 1.785328], [6.205424, 1.27712, 1.787202], [2.399749, 2.491655, 3.476951], [2.492056, 4.89271, 3.477289], [2.486952, 7.46588, 3.64385], [7.45224, 0.099365, 3.477366], [7.544876, 2.500732, 3.477572], [2.786984, 5.782823, 12.481741], [7.147217, -0.809918, 12.484297], [6.650999, 2.804309, 12.497594], [8.710272, 1.224636, 12.649071], [3.307243, 2.195138, 12.470813], [6.981502, 1.012804, 10.800795], [1.482753, 2.0117, 10.786907], [8.463848, 2.965188, 10.797476], [2.965526, 3.969527, 10.783001], [7.465246, -2.477787, 10.685154], [8.699212, 1.249433, 9.016606], [3.215365, 2.22967, 9.017033], [2.750897, 5.702629, 9.016929], [7.196454, -0.715217, 9.016311], [6.736006, 2.75362, 9.016092], [2.965117, 3.972084, 7.241911], [4.973826, 2.494118, 7.348379], [6.981194, 1.015268, 7.239984], [1.482923, 2.017292, 7.241917], [8.464552, 2.970443, 7.240043], [7.152775, -0.802818, 5.550295], [6.644372, 2.799658, 5.549956], [8.699845, 1.251672, 5.383395], [3.301175, 2.189917, 5.549879], [2.793218, 5.792469, 5.549673], [2.605566, -0.06592, 14.557733], [7.401409, 4.893279, 14.555177], [5.025795, -0.156864, 14.54188], [2.51299, 7.407622, 14.390403], [5.016837, 4.987529, 14.568661], [3.790894, 1.182442, 16.238679], [6.260024, -1.331263, 16.252567], [3.757577, 6.166151, 16.241998], [6.231318, 3.649522, 16.256473], [6.257931, 6.148423, 16.35432], [4.969412, 2.497453, 0.010639], [4.947925, 4.976129, 0.010212], [2.478348, 0.036147, 0.010316], [7.465301, 4.958669, 0.010935], [4.994838, 0.024376, 0.011153], [6.191707, 3.730483, 1.785334], [6.21456, 6.224229, 1.678866], [3.751269, 1.263538, 1.787261], [6.223189, -1.251661, 1.785328], [3.720792, 6.246383, 1.787202], [7.369012, 4.976286, 3.476951], [4.976688, -0.076554, 3.477289], [4.971583, 2.496616, 3.64385], [4.967609, 5.068629, 3.477366], [2.575613, 0.016101, 3.477572], [5.271616, 0.813559, 12.481741], [4.662586, 4.159346, 12.484297], [1.681735, 0.319677, 12.497594], [3.741009, -1.259995, 12.649071], [8.276506, 4.679769, 12.470813], [4.49687, 5.982068, 10.800795], [6.452016, 4.496331, 10.786907], [3.494584, 0.480557, 10.797476], [5.450158, -0.999736, 10.783001], [4.980614, 2.491477, 10.685154], [3.729948, -1.235199, 9.016606], [8.184628, 4.714302, 9.017033], [5.235528, 0.733366, 9.016929], [4.711823, 4.254047, 9.016311], [1.766742, 0.268989, 9.016092], [5.449749, -0.99718, 7.241911], [7.458458, -2.475146, 7.348379], [4.496562, 5.984532, 7.239984], [6.452186, 4.501924, 7.241917], [3.495288, 0.485811, 7.240043], [4.668143, 4.166445, 5.550295], [1.675108, 0.315026, 5.549956], [3.730581, -1.232959, 5.383395], [8.270438, 4.674549, 5.549879], [5.27785, 0.823206, 5.549673]]}}, {"cell": "Σ5(100) twist boundary with one Sn", "site": "in place of one Co, with the grains slid, 12 neighbours at 2.63–2.68 Å and the next at 3.41", "energy_from_the_grain_eV": -0.803, "dft_version": "0.2.0", "k_mesh": [4, 4, 2], "energy_eV": -514052.48517737415, "stress_GPa": [[0.7214, -0.0038, 0.05], [-0.0038, 0.7286, -0.0957], [0.05, -0.0957, -0.8091]], "total_site_moment_bohr_magnetons": 192.73, "start_made_by": "relaxation in the learned potential PET-OMat", "start_angstrom": {"symbols": ["Co", "Co", "Co", "Co", "Co", "Co", "Co", "Co", "Co", "Co", "Co", "Co", "Co", "Co", "Co", "Co", "Co", "Co", "Co", "Co", "Co", "Co", "Co", "Co", "Co", "Co", "Co", "Co", "Co", "Co", "Co", "Co", "Co", "Co", "Co", "Co", "Co", "Co", "Co", "Co", "Co", "Co", "Co", "Co", "Co", "Co", "Co", "Co", "Co", "Co", "Co", "Co", "Co", "Co", "Co", "Co", "Co", "Co", "Co", "Co", "Co", "Co", "Co", "Co", "Co", "Co", "Co", "Co", "Co", "Co", "Co", "Co", "Co", "Co", "Co", "Co", "Co", "Co", "Co", "Co", "Co", "Co", "Co", "Co", "Co", "Co", "Co", "Co", "Co", "Co", "Co", "Co", "Co", "Co", "Co", "Co", "Co", "Co", "Co", "Sn"], "cell": [[7.453895, -2.484632, 0.0], [2.484632, 7.453895, 0.0], [0.041411, -0.082821, 18.012229]], "positions": [[7.027721, 2.105909, 14.543234], [1.992079, 2.178529, 14.394038], [2.046711, 4.693883, 14.579472], [4.573224, 2.172461, 14.566348], [6.919497, -0.295267, 14.557733], [8.226172, 3.431378, 16.240791], [3.249678, 3.398129, 16.256571], [5.762498, 0.933294, 16.351957], [0.806496, 0.938664, 16.239158], [0.791876, 3.390311, 16.250889], [1.981929, 7.235276, -0.006882], [6.96252, -0.244125, 0.007082], [6.975705, 2.270687, 0.007093], [1.983036, 2.24268, -0.000898], [1.980274, 4.727196, -0.009416], [0.76048, 1.007142, 1.768863], [0.770136, 3.473239, 1.76269], [8.202236, 3.506597, 1.766747], [3.214546, 3.491933, 1.765229], [5.71766, 1.007404, 1.694387], [1.96691, 2.244045, 3.618503], [2.015494, 4.758168, 3.476593], [2.03554, 7.195964, 3.473831], [6.945394, -0.24455, 3.40984], [7.012616, 2.249298, 3.407157], [3.255612, 5.969069, 12.66625], [7.746882, -0.527904, 12.481338], [7.229593, 3.059416, 12.492288], [9.161331, 1.442266, 12.4936], [3.701898, 2.523374, 12.51553], [7.437422, 1.24497, 10.803041], [2.002016, 2.248514, 10.7125], [8.975773, 3.250854, 10.828402], [3.477307, 4.254714, 10.81514], [7.963796, -2.250138, 10.82191], [9.190355, 1.528553, 9.044516], [3.742501, 2.499634, 9.04403], [3.243737, 5.975808, 9.047951], [7.695169, -0.492437, 9.048176], [7.224491, 2.996776, 9.047338], [3.447902, 4.262002, 7.269952], [5.470975, 2.786261, 7.328907], [7.498162, 1.261693, 7.328782], [1.994124, 2.251082, 7.369069], [8.975847, 3.284, 7.268119], [7.845975, -0.616715, 5.515553], [7.321744, 3.171217, 5.510588], [9.11075, 1.471148, 5.569376], [3.592138, 2.604341, 5.509859], [3.253162, 5.99517, 5.388532], [2.059798, -0.376803, 14.543719], [6.961668, 4.663371, 14.394449], [4.532434, -0.272942, 14.579075], [2.086322, 7.14215, 14.567333], [4.436682, 4.673427, 14.558709], [3.260123, 0.947948, 16.241522], [5.733406, -1.567673, 16.257705], [3.277958, 5.902397, 16.343745], [5.776706, 3.420374, 16.240252], [5.764558, 5.876157, 16.250173], [4.462059, 2.264702, 0.006011], [4.473659, 4.723974, -0.005763], [2.007885, -0.218006, -0.00571], [6.952369, 4.727465, -0.000724], [4.466364, -0.24591, 0.00349], [5.73383, 3.516959, 1.765264], [5.715091, 5.963074, 1.766152], [3.208298, 1.026553, 1.763746], [5.695132, -1.501324, 1.761605], [3.2329, 5.976655, 1.674808], [6.937136, 4.729237, 3.61704], [4.449166, -0.250773, 3.405549], [4.478927, 2.279509, 3.403182], [4.418691, 4.776903, 3.480128], [1.992625, -0.277516, 3.479342], [5.740485, 0.999406, 12.661019], [5.262328, 4.437681, 12.48263], [2.262936, 0.57502, 12.492476], [4.194291, -1.042463, 12.49354], [8.671147, 5.011746, 12.516327], [4.951915, 6.216389, 10.814318], [6.970866, 4.733229, 10.71285], [4.006021, 0.76847, 10.81741], [5.95908, -0.714909, 10.804049], [5.481722, 2.71983, 10.810989], [4.220202, -0.97196, 9.046884], [8.726981, 4.984011, 9.042364], [5.728433, 1.006542, 9.039084], [5.194705, 4.477577, 9.04532], [2.25456, 0.495936, 9.045171], [5.974426, -0.768705, 7.329615], [7.995631, -2.24542, 7.27036], [4.95124, 6.189749, 7.269247], [6.963268, 4.736648, 7.368239], [3.945105, 0.757525, 7.326264], [5.239244, 4.384491, 5.567286], [2.31752, 0.564534, 5.565565], [4.107506, -1.135588, 5.514132], [8.68268, 5.060278, 5.562082], [5.739061, 1.023948, 5.351089]]}, "relaxed_by_dft_angstrom": {"symbols": ["Co", "Co", "Co", "Co", "Co", "Co", "Co", "Co", "Co", "Co", "Co", "Co", "Co", "Co", "Co", "Co", "Co", "Co", "Co", "Co", "Co", "Co", "Co", "Co", "Co", "Co", "Co", "Co", "Co", "Co", "Co", "Co", "Co", "Co", "Co", "Co", "Co", "Co", "Co", "Co", "Co", "Co", "Co", "Co", "Co", "Co", "Co", "Co", "Co", "Co", "Co", "Co", "Co", "Co", "Co", "Co", "Co", "Co", "Co", "Co", "Co", "Co", "Co", "Co", "Co", "Co", "Co", "Co", "Co", "Co", "Co", "Co", "Co", "Co", "Co", "Co", "Co", "Co", "Co", "Co", "Co", "Co", "Co", "Co", "Co", "Co", "Co", "Co", "Co", "Co", "Co", "Co", "Co", "Co", "Co", "Co", "Co", "Co", "Co", "Sn"], "cell": [[7.453895, -2.484632, 0.0], [2.484632, 7.453895, 0.0], [0.041411, -0.082821, 18.012229]], "positions": [[7.012771, 2.089389, 14.549992], [2.01411, 2.19136, 14.393728], [2.034215, 4.739932, 14.575651], [4.590577, 2.175902, 14.56704], [6.908914, -0.317855, 14.56253], [8.230017, 3.438789, 16.240566], [3.250014, 3.405834, 16.252923], [5.761359, 0.936366, 16.351067], [0.810115, 0.940322, 16.237701], [0.79331, 3.395394, 16.249613], [1.985908, 7.243779, -0.006997], [6.966691, -0.251133, 0.003154], [6.980749, 2.264404, 0.003866], [1.988799, 2.255674, -0.002026], [1.970461, 4.738441, -0.007442], [0.764805, 1.00965, 1.764862], [0.770034, 3.476994, 1.758316], [8.205304, 3.514762, 1.765878], [3.215546, 3.500175, 1.764887], [5.717336, 1.012658, 1.67516], [1.990526, 2.252562, 3.615011], [2.001523, 4.799945, 3.475292], [2.051912, 7.213357, 3.474241], [6.93571, -0.258022, 3.405038], [6.986517, 2.228679, 3.405611], [3.244149, 5.950173, 12.668176], [7.777953, -0.535823, 12.483177], [7.258053, 3.04849, 12.492824], [9.137681, 1.432176, 12.49739], [3.674123, 2.552709, 12.510594], [7.437631, 1.236578, 10.801572], [1.999823, 2.245061, 10.714576], [8.9718, 3.248292, 10.82584], [3.473085, 4.250543, 10.814561], [7.965984, -2.252543, 10.821376], [9.185425, 1.523601, 9.050557], [3.740426, 2.509872, 9.049335], [3.234231, 5.970619, 9.044864], [7.703994, -0.506231, 9.051372], [7.228235, 2.984665, 9.050697], [3.451674, 4.258603, 7.271205], [5.466778, 2.773772, 7.324847], [7.490058, 1.257284, 7.325467], [1.992622, 2.246346, 7.369358], [8.974849, 3.271822, 7.269875], [7.852586, -0.618198, 5.52003], [7.341684, 3.138305, 5.520536], [9.094575, 1.451065, 5.565395], [3.585357, 2.626195, 5.521699], [3.236971, 5.977268, 5.378022], [2.045475, -0.39431, 14.549387], [6.983379, 4.675828, 14.393781], [4.520551, -0.228266, 14.576087], [2.104568, 7.147072, 14.566759], [4.425136, 4.649393, 14.561852], [3.262402, 0.953736, 16.240684], [5.73505, -1.561607, 16.253226], [3.276875, 5.905673, 16.34191], [5.778945, 3.423399, 16.237887], [5.764259, 5.87957, 16.249269], [4.46811, 2.276919, 0.002661], [4.479543, 4.720495, -0.006425], [2.009103, -0.222735, -0.00575], [6.957958, 4.740238, -0.002068], [4.452646, -0.233341, 0.002147], [5.737963, 3.518847, 1.759031], [5.714815, 5.965164, 1.7642], [3.211934, 1.034069, 1.759735], [5.69596, -1.49319, 1.758666], [3.232744, 5.982006, 1.671118], [6.959726, 4.737246, 3.615122], [4.4466, -0.205525, 3.407376], [4.501864, 2.282734, 3.407606], [4.415092, 4.75036, 3.473658], [1.9784, -0.291612, 3.4728], [5.72923, 0.980948, 12.664501], [5.293233, 4.432719, 12.482903], [2.289554, 0.563486, 12.49215], [4.169512, -1.052572, 12.49729], [8.643867, 5.038179, 12.510208], [4.953102, 6.208481, 10.809803], [6.969189, 4.729282, 10.714521], [4.002989, 0.766283, 10.817467], [5.955178, -0.718616, 10.805903], [5.484132, 2.716258, 10.813546], [4.212777, -0.977901, 9.050181], [8.726243, 4.990884, 9.049564], [5.719034, 1.001411, 9.049243], [5.202574, 4.466333, 9.051777], [2.255562, 0.483766, 9.051239], [5.974616, -0.766694, 7.325421], [7.989286, -2.250752, 7.271418], [4.950165, 6.188321, 7.272609], [6.962065, 4.73064, 7.369584], [3.949687, 0.749559, 7.324673], [5.272784, 4.378792, 5.564943], [2.345529, 0.557651, 5.5663], [4.097556, -1.128684, 5.521427], [8.650912, 5.082667, 5.567128], [5.719389, 1.005181, 5.367348]]}}, {"cell": "Σ5(100) twist boundary with one Sn", "site": "interstitial, with the grains slid, 12 neighbours at 2.53–2.84 Å and the next at 3.31", "energy_from_the_grain_eV": 0.09, "dft_version": "0.2.0", "k_mesh": [4, 4, 2], "energy_eV": -519183.029050743, "stress_GPa": [[-1.2405, 0.0787, 0.2277], [0.0787, -1.655, -0.1684], [0.2277, -0.1684, -2.5908]], "total_site_moment_bohr_magnetons": 193.7, "start_made_by": "relaxation in the learned potential PET-OMat", "start_angstrom": {"symbols": ["Co", "Co", "Co", "Co", "Co", "Co", "Co", "Co", "Co", "Co", "Co", "Co", "Co", "Co", "Co", "Co", "Co", "Co", "Co", "Co", "Co", "Co", "Co", "Co", "Co", "Co", "Co", "Co", "Co", "Co", "Co", "Co", "Co", "Co", "Co", "Co", "Co", "Co", "Co", "Co", "Co", "Co", "Co", "Co", "Co", "Co", "Co", "Co", "Co", "Co", "Co", "Co", "Co", "Co", "Co", "Co", "Co", "Co", "Co", "Co", "Co", "Co", "Co", "Co", "Co", "Co", "Co", "Co", "Co", "Co", "Co", "Co", "Co", "Co", "Co", "Co", "Co", "Co", "Co", "Co", "Co", "Co", "Co", "Co", "Co", "Co", "Co", "Co", "Co", "Co", "Co", "Co", "Co", "Co", "Co", "Co", "Co", "Co", "Co", "Co", "Sn"], "cell": [[7.453895, -2.484632, 0.0], [2.484632, 7.453895, 0.0], [0.041411, -0.082821, 18.012229]], "positions": [[9.749445, 2.824766, 12.361241], [2.565955, 2.562078, 14.632762], [2.953028, 4.914075, 14.551086], [4.965069, 2.53035, 14.380363], [7.65104, -0.042724, 14.630776], [9.004639, 3.788848, 16.376144], [4.001557, 3.754686, 16.359685], [6.417588, 1.288124, 16.346097], [1.473321, 1.239011, 16.306024], [1.515366, 3.753904, 16.399737], [2.718559, 7.557634, 0.060254], [7.664582, 0.133195, 0.06076], [7.666923, 2.633131, 0.051592], [2.679037, 2.597196, 0.062493], [2.735614, 5.10239, 0.059401], [1.460615, 1.351986, 1.848376], [1.441461, 3.879404, 1.756077], [8.913114, 3.848951, 1.794478], [3.965237, 3.831217, 1.752403], [6.442223, 1.397003, 1.835168], [2.652413, 2.670599, 3.471397], [2.748664, 5.014058, 3.456285], [2.636802, 7.525424, 3.592817], [7.662933, 0.145201, 3.481374], [7.76399, 2.668904, 3.619499], [4.159059, 6.432532, 12.89905], [6.483754, -0.954529, 12.717624], [6.334904, 2.567686, 12.307954], [8.317538, 0.94698, 12.453379], [3.176539, 2.287134, 12.44412], [6.624825, 0.780648, 10.730487], [1.17727, 1.856825, 10.661185], [8.13151, 2.750201, 10.609874], [2.691842, 3.779954, 10.632809], [7.295395, -2.634326, 10.884377], [8.384838, 1.037017, 8.943829], [2.907505, 2.006263, 8.967108], [2.457281, 5.563834, 8.976876], [6.899129, -0.940967, 8.993293], [6.407298, 2.556011, 8.95028], [2.681075, 3.794958, 7.24814], [4.65943, 2.32457, 7.269188], [6.660171, 0.790735, 7.204345], [1.16372, 1.806584, 7.189307], [8.152259, 2.781171, 7.281304], [6.797057, -0.949899, 5.414204], [6.396114, 2.564971, 5.561073], [8.471613, 1.088576, 5.442782], [2.962712, 1.977923, 5.569593], [2.413462, 5.610181, 5.571451], [2.896727, 0.15595, 14.494886], [7.700259, 5.187133, 14.598596], [5.260809, 0.045713, 14.634592], [2.632002, 7.418377, 14.535036], [5.29468, 5.035607, 14.609429], [3.962789, 1.329518, 16.334863], [6.470799, -1.210308, 16.399275], [4.024791, 6.264082, 16.271211], [6.437324, 3.81279, 16.350491], [6.472884, 6.310238, 16.363925], [5.191668, 2.61251, 0.063521], [5.184935, 5.107573, 0.055672], [2.694893, 0.148954, 0.060741], [7.6546, 5.082415, 0.065674], [5.199545, 0.15376, 0.067707], [6.429279, 3.835435, 1.839352], [6.407461, 6.361959, 1.761115], [3.943028, 1.369918, 1.806306], [6.451299, -1.139641, 1.744625], [3.955823, 6.364099, 1.845424], [7.624862, 5.155057, 3.465363], [5.235224, 0.046573, 3.44912], [5.128452, 2.55928, 3.598746], [5.180677, 5.110272, 3.483466], [2.799171, 0.183471, 3.618035], [4.859954, 0.744171, 12.456779], [4.536712, 4.110164, 12.505123], [1.291077, 1.160255, 12.880581], [3.907928, -1.420908, 12.727401], [7.998474, 4.36211, 12.38333], [4.191509, 5.72518, 10.665499], [6.187893, 4.310461, 10.715016], [3.060135, 0.283564, 10.899124], [5.172439, -1.185025, 10.697006], [4.680322, 2.32715, 10.597829], [3.428459, -1.41123, 8.995045], [7.92061, 4.544556, 8.995243], [4.902472, 0.544781, 8.992122], [4.420714, 4.060023, 8.9422], [1.443418, 0.068466, 8.981641], [5.167429, -1.176347, 7.234034], [7.149709, -2.633522, 7.272139], [4.190933, 5.778255, 7.195595], [6.149512, 4.309601, 7.202552], [3.178536, 0.28279, 7.277285], [4.318565, 4.018774, 5.423876], [1.425561, 0.077254, 5.543832], [3.509875, -1.398279, 5.436343], [7.938946, 4.459664, 5.563988], [4.893368, 0.644439, 5.563542], [7.741066, 2.578805, 14.411584]]}, "relaxed_by_dft_angstrom": {"symbols": ["Co", "Co", "Co", "Co", "Co", "Co", "Co", "Co", "Co", "Co", "Co", "Co", "Co", "Co", "Co", "Co", "Co", "Co", "Co", "Co", "Co", "Co", "Co", "Co", "Co", "Co", "Co", "Co", "Co", "Co", "Co", "Co", "Co", "Co", "Co", "Co", "Co", "Co", "Co", "Co", "Co", "Co", "Co", "Co", "Co", "Co", "Co", "Co", "Co", "Co", "Co", "Co", "Co", "Co", "Co", "Co", "Co", "Co", "Co", "Co", "Co", "Co", "Co", "Co", "Co", "Co", "Co", "Co", "Co", "Co", "Co", "Co", "Co", "Co", "Co", "Co", "Co", "Co", "Co", "Co", "Co", "Co", "Co", "Co", "Co", "Co", "Co", "Co", "Co", "Co", "Co", "Co", "Co", "Co", "Co", "Co", "Co", "Co", "Co", "Co", "Sn"], "cell": [[7.453895, -2.484632, 0.0], [2.484632, 7.453895, 0.0], [0.041411, -0.082821, 18.012229]], "positions": [[9.736762, 2.791975, 12.384014], [2.584512, 2.561036, 14.624851], [2.966122, 4.926716, 14.552612], [4.986168, 2.529705, 14.3796], [7.665436, -0.068969, 14.64512], [9.001148, 3.777351, 16.359225], [4.002077, 3.749842, 16.358394], [6.422347, 1.290728, 16.329307], [1.476233, 1.235652, 16.308976], [1.514471, 3.754408, 16.382167], [2.717078, 7.551917, 0.062241], [7.670758, 0.127558, 0.060236], [7.665711, 2.626223, 0.058274], [2.677695, 2.603081, 0.063308], [2.731831, 5.10259, 0.059851], [1.460471, 1.348772, 1.847706], [1.446534, 3.877866, 1.749414], [8.911718, 3.847348, 1.791408], [3.96627, 3.830852, 1.742457], [6.446165, 1.395965, 1.83625], [2.659638, 2.689825, 3.475223], [2.766015, 5.030807, 3.458292], [2.62778, 7.520404, 3.586621], [7.671434, 0.114602, 3.474173], [7.763261, 2.660551, 3.61994], [4.144927, 6.434977, 12.879746], [6.492933, -0.932304, 12.736069], [6.352305, 2.547998, 12.285818], [8.288917, 0.973612, 12.419615], [3.156412, 2.360883, 12.437282], [6.598303, 0.771972, 10.725893], [1.161616, 1.876632, 10.679432], [8.140976, 2.752938, 10.586958], [2.695688, 3.788443, 10.630838], [7.287673, -2.633223, 10.873108], [8.386197, 1.033953, 8.935493], [2.89696, 2.01977, 8.96574], [2.460071, 5.563836, 8.970839], [6.890235, -0.935968, 8.985714], [6.403393, 2.54443, 8.953413], [2.678475, 3.797605, 7.251213], [4.650965, 2.324131, 7.276126], [6.660087, 0.787008, 7.201423], [1.160395, 1.800741, 7.194089], [8.152253, 2.782221, 7.291284], [6.802342, -0.948797, 5.417984], [6.408706, 2.546648, 5.573318], [8.478382, 1.098559, 5.450454], [2.941337, 1.977368, 5.5698], [2.391743, 5.615142, 5.570797], [2.852814, 0.138462, 14.538785], [7.72686, 5.18802, 14.611812], [5.240244, 0.053633, 14.639869], [2.636619, 7.394849, 14.544091], [5.291623, 5.030126, 14.628897], [3.965691, 1.322879, 16.335937], [6.469629, -1.212132, 16.397358], [4.018485, 6.260723, 16.28375], [6.449276, 3.801752, 16.333361], [6.474034, 6.300189, 16.375612], [5.195066, 2.605652, 0.066722], [5.195183, 5.09461, 0.057832], [2.69672, 0.145375, 0.059885], [7.657429, 5.084643, 0.067639], [5.198472, 0.157289, 0.069277], [6.431116, 3.831108, 1.844756], [6.413392, 6.359672, 1.753057], [3.944665, 1.373941, 1.800701], [6.453367, -1.137989, 1.735018], [3.958132, 6.358804, 1.84014], [7.634751, 5.175255, 3.470509], [5.249651, 0.062311, 3.450669], [5.113233, 2.555473, 3.599072], [5.189273, 5.086203, 3.473862], [2.794872, 0.178028, 3.611037], [4.827777, 0.743272, 12.468316], [4.598913, 4.135583, 12.488468], [1.308746, 1.155497, 12.875494], [3.918496, -1.423933, 12.758783], [7.987136, 4.359234, 12.377677], [4.200882, 5.717022, 10.673749], [6.196294, 4.315572, 10.702455], [3.058272, 0.2984, 10.893363], [5.16309, -1.17649, 10.725814], [4.671267, 2.330602, 10.590554], [3.43852, -1.412115, 8.985912], [7.92309, 4.549845, 8.990738], [4.889566, 0.552375, 8.985504], [4.427755, 4.061696, 8.932613], [1.440381, 0.064039, 8.983565], [5.164002, -1.173563, 7.239293], [7.148983, -2.633735, 7.281153], [4.19193, 5.783077, 7.198987], [6.146308, 4.313717, 7.200612], [3.172584, 0.285175, 7.286824], [4.323, 4.023324, 5.427203], [1.438952, 0.059043, 5.547307], [3.515237, -1.384932, 5.441162], [7.915372, 4.460926, 5.56728], [4.873503, 0.64705, 5.564155], [7.745497, 2.575389, 14.397069]]}}], "run_times": ["r²SCAN equation of state in the DFT code (1 atoms): 20 s on 16 vCPUs (Intel Xeon).", "vibrations with the learned potential PET-OMat (108 atoms): 93 s on 16 vCPUs (AMD EPYC).", "search for sites, and vibrations, with the learned potential PET-OMat, 4 runs (88 to 108 atoms): 111 to 327 s each on 16 vCPUs (AMD EPYC).", "r²SCAN relaxation, 2 runs (108 atoms): 507 to 1,474 s each on 16 vCPUs (AMD EPYC).", "search for the boundary's structure with the learned potential PET-OMat, 3 runs (88 to 100 atoms): 51 to 63 s each on 16 vCPUs (AMD EPYC).", "r²SCAN relaxation, 8 runs (88 to 101 atoms): 666 to 5,733 s each on 60 vCPUs (AMD EPYC, Intel Xeon)."]}